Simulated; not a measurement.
{"series": "The resistance that S adds to conductors' grain boundaries", "what_changes": "the conductor and its boundary, and with them the coverage, which is the calculated one nearest 3 guests per nm²", "about": "These values are gathered from the members' own records, and the series may have further members that aren't given here. A pair of members is compared in the methods that have both. The methods disagree on it if two put it in opposite orders, each by more than any stated margin, and it's otherwise too close to tell if one is within that margin. Signs are counted likewise. A percentage is null where the mean size is within the margin. Agreement between methods doesn't show that they're right.", "quantities": [{"quantity": "the added specific resistance, in fΩ m²", "methods_and_checks": [{"for": ["S at the Σ11 (113)[1-10] symmetric tilt boundary of Cu (fcc), 3.14 per nm²", "S at the Σ11 (332)[1-10] symmetric tilt boundary of Cu (fcc), 3.34 per nm²", "S at the Σ13 (320)[001] symmetric tilt boundary of Cu (fcc), 4.34 per nm²", "S at the Σ13 (431)[-111] symmetric tilt boundary of Cu (fcc), 3.07 per nm²", "S at the Σ13 (510)[001] symmetric tilt boundary of Cu (fcc), 3.07 per nm²", "S at the Σ17 (410)[001] symmetric tilt boundary of Cu (fcc), 3.79 per nm²", "S at the Σ19 (331)[1-10] symmetric tilt boundary of Cu (fcc), 3.59 per nm²", "S at the Σ27 (115)[1-10] symmetric tilt boundary of Cu (fcc), 3.01 per nm²", "S at the Σ3 (111)[1-10] symmetric tilt boundary of Cu (fcc), 3.01 per nm²", "S at the Σ3 (112)[1-10] symmetric tilt boundary of Cu (fcc), 3.19 per nm²", "S at the Σ5 (001) twist boundary of Cu (fcc), 3.13 per nm²", "S at the Σ5 (210)[001] symmetric tilt boundary of Cu (fcc), 3.5 per nm²", "S at the Σ5 (310)[001] symmetric tilt boundary of Cu (fcc), 2.47 per nm²", "S at the Σ7 (111) twist boundary of Cu (fcc), 2.58 per nm²", "S at the Σ7 (321)[-111] symmetric tilt boundary of Cu (fcc), 4.18 per nm²", "S at the Σ9 (111)/(-1-15)[1-10] asymmetric tilt boundary of Cu (fcc), 3.01 per nm²", "S at the Σ9 (114)[1-10] symmetric tilt boundary of Cu (fcc), 3.69 per nm²", "S at the Σ9 (221)[1-10] symmetric tilt boundary of Cu (fcc), 2.61 per nm²", "S at the (10-11)[1-210] symmetric tilt boundary of Ru (hcp), 2.53 per nm²", "S at the (10-12)[1-210] symmetric tilt boundary of Ru (hcp), 2.92 per nm²", "S at the (10-13)[1-210] symmetric tilt boundary of Ru (hcp), 2.25 per nm²", "S at the (11-21)[1-100] symmetric tilt boundary of Ru (hcp), 2.39 per nm²", "S at the (11-22)[1-100] symmetric tilt boundary of Ru (hcp), 4.23 per nm²", "S at the (11-23)[1-100] symmetric tilt boundary of Ru (hcp), 3.63 per nm²", "S at the (11-24)[1-100] symmetric tilt boundary of Ru (hcp), 3.1 per nm²", "S at the (20-21)[1-210] symmetric tilt boundary of Ru (hcp), 4.18 per nm²", "S at the (21-31) twin boundary of Ru (hcp), 3.21 per nm²", "S at the Σ11 (113)[1-10] symmetric tilt boundary of Mo (bcc), 3.04 per nm²", "S at the Σ11 (113)[1-10] symmetric tilt boundary of Rh (fcc), 2.78 per nm²", "S at the Σ11 (332)[1-10] symmetric tilt boundary of Mo (bcc), 4.3 per nm²", "S at the Σ13 (431)[-111] symmetric tilt boundary of Mo (bcc), 3.95 per nm²", "S at the Σ13 (510)[001] symmetric tilt boundary of Mo (bcc), 3.95 per nm²", "S at the Σ17 (530)[001] symmetric tilt boundary of Mo (bcc), 3.46 per nm²", "S at the Σ19 (116)[1-10] symmetric tilt boundary of Mo (bcc), 3.27 per nm²", "S at the Σ3 (110) twist boundary of Mo (bcc), 2.37 per nm²", "S at the Σ3 (111)[1-10] symmetric tilt boundary of Mo (bcc), 2.91 per nm²", "S at the Σ3 (111)[1-10] symmetric tilt boundary of Rh (fcc), 3.2 per nm²", "S at the Σ3 (112)[1-10] symmetric tilt boundary of Mo (bcc), 2.74 per nm²", "S at the Σ3 (112)[1-10] symmetric tilt boundary of Rh (fcc), 2.83 per nm²", "S at the Σ5 (001) twist boundary of Mo (bcc), 2.01 per nm²", "S at the Σ5 (001) twist boundary of Rh (fcc), 2.77 per nm²", "S at the Σ5 (210)[001] symmetric tilt boundary of Mo (bcc), 1.13 per nm²", "S at the Σ5 (210)[001] symmetric tilt boundary of Rh (fcc), 3.1 per nm²", "S at the Σ5 (310)[001] symmetric tilt boundary of Mo (bcc), 3.19 per nm²", "S at the Σ5 (310)[001] symmetric tilt boundary of Rh (fcc), 4.38 per nm²", "S at the Σ7 (0001) twist boundary of Ru (hcp), 2.26 per nm²", "S at the Σ7 (21-30)[0001] symmetric tilt boundary of Ru (hcp), 3.28 per nm²", "S at the Σ7 (321)[-111] symmetric tilt boundary of Mo (bcc), 2.69 per nm²", "S at the Σ7 (321)[-111] symmetric tilt boundary of Rh (fcc), 3.7 per nm²", "S at the Σ9 (114)[1-10] symmetric tilt boundary of Mo (bcc), 2.37 per nm²", "S at the Σ9 (114)[1-10] symmetric tilt boundary of Rh (fcc), 3.26 per nm²", "S at the Σ9 (221)[1-10] symmetric tilt boundary of Mo (bcc), 3.36 per nm²", "S at the Σ9 (221)[1-10] symmetric tilt boundary of Rh (fcc), 2.31 per nm²", "S in place of Al at the (101)[010] symmetric tilt boundary of CuAl2 (θ phase), 4.34 per nm²", "S in place of Al at the (112)[1-10] symmetric tilt boundary of CuAl2 (θ phase), 1.21 per nm²", "S in place of Al at the (211) twin boundary of CuAl2 (θ phase), 2.71 per nm²", "S in place of Al at the Σ11 (113)[1-10] symmetric tilt boundary of Al3Sc (L12), 1.81 per nm²", "S in place of Al at the Σ3 (111)[1-10] symmetric tilt boundary of NiAl (CsCl type), 3.52 per nm²", "S in place of Al at the Σ3 (111)[1-10] symmetric tilt boundary of RuAl (CsCl type), 3.24 per nm²", "S in place of Al at the Σ3 (112)[1-10] symmetric tilt boundary of Al3Sc (L12), 1.22 per nm²", "S in place of Al at the Σ3 (112)[1-10] symmetric tilt boundary of NiAl (CsCl type), 2.49 per nm²", "S in place of Al at the Σ3 (112)[1-10] symmetric tilt boundary of RuAl (CsCl type), 2.29 per nm²", "S in place of Al at the Σ5 (210)[001] symmetric tilt boundary of Al3Sc (L12), 2.68 per nm²", "S in place of Al at the Σ5 (210)[001] symmetric tilt boundary of NiAl (CsCl type), 2.73 per nm²", "S in place of Al at the Σ5 (210)[001] symmetric tilt boundary of RuAl (CsCl type), 2.51 per nm²", "S in place of Al at the Σ5 (310)[001] symmetric tilt boundary of Al3Sc (L12), 1.89 per nm²", "S in place of Al at the Σ5 (310)[001] symmetric tilt boundary of CuAl2 (θ phase), 2.2 per nm²", "S in place of Al at the Σ5 (310)[001] symmetric tilt boundary of NiAl (CsCl type), 3.86 per nm²", "S in place of Al at the Σ5 (310)[001] symmetric tilt boundary of RuAl (CsCl type), 3.55 per nm²", "S in place of Al at the Σ7 (321)[-111] symmetric tilt boundary of NiAl (CsCl type), 3.26 per nm²", "S in place of Al at the Σ7 (321)[-111] symmetric tilt boundary of RuAl (CsCl type), 3.0 per nm²", "S in place of Al at the Σ9 (221)[1-10] symmetric tilt boundary of NiAl (CsCl type), 4.06 per nm²", "S in place of Al at the Σ9 (221)[1-10] symmetric tilt boundary of RuAl (CsCl type), 3.75 per nm²", "S in place of Co at the Σ11 (113)[1-10] symmetric tilt boundary of CoSi2 (fluorite), 2.13 per nm²", "S in place of Co at the Σ3 (112)[1-10] symmetric tilt boundary of CoSi2 (fluorite), 2.89 per nm²", "S in place of Co at the Σ5 (310)[001] symmetric tilt boundary of CoSi2 (fluorite), 1.12 per nm²", "S in place of Co at the Σ9 (221)[1-10] symmetric tilt boundary of CoSi2 (fluorite), 2.36 per nm²", "S in place of Cu at the (101)[010] symmetric tilt boundary of CuAl2 (θ phase), 4.34 per nm²", "S in place of Cu at the (112)[1-10] symmetric tilt boundary of CuAl2 (θ phase), 1.21 per nm²", "S in place of Cu at the (211) twin boundary of CuAl2 (θ phase), 2.71 per nm²", "S in place of Cu at the Σ5 (310)[001] symmetric tilt boundary of CuAl2 (θ phase), 2.2 per nm²", "S in place of Mo at the (112)[1-10] symmetric tilt boundary of MoSi2 (C11b), 2.44 per nm²", "S in place of Ni at the (011) twin boundary of NiSi (MnP type), 3.01 per nm²", "S in place of Ni at the (101) twin boundary of NiSi (MnP type), 0.99 per nm²", "S in place of Ni at the (110) twin boundary of NiSi (MnP type), 2.94 per nm²", "S in place of Ni at the (111) twin boundary of NiSi (MnP type), 2.63 per nm²", "S in place of Ni at the Σ3 (111)[1-10] symmetric tilt boundary of NiAl (CsCl type), 3.52 per nm²", "S in place of Ni at the Σ3 (112)[1-10] symmetric tilt boundary of NiAl (CsCl type), 2.49 per nm²", "S in place of Ni at the Σ5 (210)[001] symmetric tilt boundary of NiAl (CsCl type), 2.73 per nm²", "S in place of Ni at the Σ5 (310)[001] symmetric tilt boundary of NiAl (CsCl type), 3.86 per nm²", "S in place of Ni at the Σ7 (321)[-111] symmetric tilt boundary of NiAl (CsCl type), 3.26 per nm²", "S in place of Ni at the Σ9 (221)[1-10] symmetric tilt boundary of NiAl (CsCl type), 4.06 per nm²", "S in place of Ru at the Σ3 (111)[1-10] symmetric tilt boundary of RuAl (CsCl type), 3.24 per nm²", "S in place of Ru at the Σ3 (112)[1-10] symmetric tilt boundary of RuAl (CsCl type), 2.29 per nm²", "S in place of Ru at the Σ5 (210)[001] symmetric tilt boundary of RuAl (CsCl type), 2.51 per nm²", "S in place of Ru at the Σ5 (310)[001] symmetric tilt boundary of RuAl (CsCl type), 3.55 per nm²", "S in place of Ru at the Σ7 (321)[-111] symmetric tilt boundary of RuAl (CsCl type), 3.0 per nm²", "S in place of Ru at the Σ9 (221)[1-10] symmetric tilt boundary of RuAl (CsCl type), 3.75 per nm²", "S in place of Sc at the Σ11 (113)[1-10] symmetric tilt boundary of Al3Sc (L12), 1.81 per nm²", "S in place of Sc at the Σ3 (112)[1-10] symmetric tilt boundary of Al3Sc (L12), 1.22 per nm²", "S in place of Sc at the Σ5 (210)[001] symmetric tilt boundary of Al3Sc (L12), 2.68 per nm²", "S in place of Sc at the Σ5 (310)[001] symmetric tilt boundary of Al3Sc (L12), 1.89 per nm²", "S in place of Si at the (011) twin boundary of NiSi (MnP type), 3.01 per nm²", "S in place of Si at the (011) twin boundary of TiSi2 (C54), 3.53 per nm²", "S in place of Si at the (101) twin boundary of NiSi (MnP type), 1.98 per nm²", "S in place of Si at the (101) twin boundary of TiSi2 (C54), 2.49 per nm²", "S in place of Si at the (110) twin boundary of NiSi (MnP type), 2.94 per nm²", "S in place of Si at the (111) twin boundary of NiSi (MnP type), 2.63 per nm²", "S in place of Si at the (112)[1-10] symmetric tilt boundary of MoSi2 (C11b), 2.44 per nm²", "S in place of Si at the (113) twin boundary of TiSi2 (C54), 2.79 per nm²", "S in place of Si at the (131) twin boundary of TiSi2 (C54), 2.74 per nm²", "S in place of Si at the Σ11 (113)[1-10] symmetric tilt boundary of CoSi2 (fluorite), 2.13 per nm²", "S in place of Si at the Σ3 (112)[1-10] symmetric tilt boundary of CoSi2 (fluorite), 2.89 per nm²", "S in place of Si at the Σ5 (310)[001] symmetric tilt boundary of CoSi2 (fluorite), 1.12 per nm²", "S in place of Si at the Σ9 (221)[1-10] symmetric tilt boundary of CoSi2 (fluorite), 2.36 per nm²", "S in place of Ti at the (011) twin boundary of TiSi2 (C54), 3.53 per nm²", "S in place of Ti at the (101) twin boundary of TiSi2 (C54), 2.49 per nm²", "S in place of Ti at the (113) twin boundary of TiSi2 (C54), 2.79 per nm²", "S in place of Ti at the (131) twin boundary of TiSi2 (C54), 2.74 per nm²"], "about": "Landauer transmission from plane-wave DFT, in r²SCAN, PBEsol and LAK (the meta-GGA of Lebeda, Aschebrock and Kümmel), across one flat, ordered boundary that r²SCAN relaxed from potentials' proposals. The resistance leaves out the perfect crystals' ballistic one. We found no usable measurement of what a known amount of an impurity adds to a boundary's resistance. On elemental metals' clean boundaries this method missed its lab check, as in earlier studies, since real polycrystals resisted up to several times as much. The guests are an ordered array, relaxed from the lowest site that a dilute search found."}, {"for": ["S at the Σ11 (113)[1-10] symmetric tilt boundary of Ir (fcc), 2.72 per nm²", "S at the Σ3 (111)[1-10] symmetric tilt boundary of Ir (fcc), 3.12 per nm²", "S at the Σ3 (111)[1-10] symmetric tilt boundary of W (bcc), 2.87 per nm²", "S at the Σ3 (112)[1-10] symmetric tilt boundary of Ir (fcc), 2.76 per nm²", "S at the Σ3 (112)[1-10] symmetric tilt boundary of W (bcc), 2.71 per nm²", "S at the Σ5 (001) twist boundary of Ir (fcc), 2.71 per nm²", "S at the Σ5 (210)[001] symmetric tilt boundary of Ir (fcc), 3.03 per nm²", "S at the Σ5 (210)[001] symmetric tilt boundary of W (bcc), 1.11 per nm²", "S at the Σ5 (310)[001] symmetric tilt boundary of Ir (fcc), 1.07 per nm²", "S at the Σ5 (310)[001] symmetric tilt boundary of W (bcc), 3.15 per nm²", "S at the Σ7 (321)[-111] symmetric tilt boundary of Ir (fcc), 3.62 per nm²", "S at the Σ9 (114)[1-10] symmetric tilt boundary of Ir (fcc), 3.19 per nm²", "S at the Σ9 (114)[1-10] symmetric tilt boundary of W (bcc), 2.35 per nm²", "S at the Σ9 (221)[1-10] symmetric tilt boundary of Ir (fcc), 2.25 per nm²"], "about": "Landauer transmission from plane-wave DFT, in r²SCAN, PBEsol, LAK (the meta-GGA of Lebeda, Aschebrock and Kümmel) and PBEsol+SOC (with spin–orbit coupling), across one flat, ordered boundary that r²SCAN relaxed from potentials' proposals. The resistance leaves out the perfect crystals' ballistic one. We found no usable measurement of what a known amount of an impurity adds to a boundary's resistance. On elemental metals' clean boundaries this method missed its lab check, as in earlier studies, since real polycrystals resisted up to several times as much. The guests are an ordered array, relaxed from the lowest site that a dilute search found."}], "members": [{"member": "S at the Σ11 (113)[1-10] symmetric tilt boundary of Cu (fcc), 3.14 per nm²", "note": "The clean boundary has 0.065 fΩ m² in r²SCAN. In r²SCAN and PBEsol and LAK this cell or the clean one lacks the second, refined self-consistent run, so their difference is less sure.", "r²SCAN": 0.416, "PBEsol": 0.392, "LAK": 0.434}, {"member": "S at the Σ11 (332)[1-10] symmetric tilt boundary of Cu (fcc), 3.34 per nm²", "note": "The clean boundary has 0.183 fΩ m² in r²SCAN. In r²SCAN and PBEsol and LAK this cell or the clean one lacks the second, refined self-consistent run, so their difference is less sure.", "r²SCAN": 0.28, "PBEsol": 0.263, "LAK": 0.294}, {"member": "S at the Σ13 (320)[001] symmetric tilt boundary of Cu (fcc), 4.34 per nm²", "note": "The clean boundary has 0.117 fΩ m² in r²SCAN. From its start at the searched site the grains slid by 0.2 Å, and neighbours' distances changed by up to 0.6 Å. So the boundary has changed its form, and the added resistance includes that. In r²SCAN and PBEsol and LAK this cell or the clean one lacks the second, refined self-consistent run, so their difference is less sure.", "r²SCAN": 0.589, "PBEsol": 0.543, "LAK": 0.629}, {"member": "S at the Σ13 (431)[-111] symmetric tilt boundary of Cu (fcc), 3.07 per nm²", "note": "The clean boundary has 0.141 fΩ m² in r²SCAN. In r²SCAN and PBEsol and LAK this cell or the clean one lacks the second, refined self-consistent run, so their difference is less sure.", "r²SCAN": 0.432, "PBEsol": 0.418, "LAK": 0.444}, {"member": "S at the Σ13 (510)[001] symmetric tilt boundary of Cu (fcc), 3.07 per nm²", "note": "The clean boundary has 0.112 fΩ m² in r²SCAN. In r²SCAN and PBEsol and LAK this cell or the clean one lacks the second, refined self-consistent run, so their difference is less sure.", "r²SCAN": 0.34, "PBEsol": 0.314, "LAK": 0.361}, {"member": "S at the Σ17 (410)[001] symmetric tilt boundary of Cu (fcc), 3.79 per nm²", "note": "The clean boundary has 0.129 fΩ m² in r²SCAN. In r²SCAN and PBEsol and LAK this cell or the clean one lacks the second, refined self-consistent run, so their difference is less sure.", "r²SCAN": 0.515, "PBEsol": 0.474, "LAK": 0.547}, {"member": "S at the Σ19 (331)[1-10] symmetric tilt boundary of Cu (fcc), 3.59 per nm²", "note": "The clean boundary has 0.255 fΩ m² in r²SCAN. From its start at the searched site the grains slid by 1.4 Å, and neighbours' distances changed by up to 1.2 Å. So the boundary has changed its form, and the added resistance includes that. In r²SCAN and PBEsol and LAK this cell or the clean one lacks the second, refined self-consistent run, so their difference is less sure.", "r²SCAN": 0.185, "PBEsol": 0.172, "LAK": 0.193}, {"member": "S at the Σ27 (115)[1-10] symmetric tilt boundary of Cu (fcc), 3.01 per nm²", "note": "The clean boundary has 0.121 fΩ m² in r²SCAN. The bicrystal in which it was searched was distorted even in its grains' middles, so thicker grains may have another form. From its start at the searched site the grains slid by 0.2 Å, and neighbours' distances changed by up to 1.0 Å. So the boundary has changed its form, and the added resistance includes that. In r²SCAN and PBEsol and LAK this cell or the clean one lacks the second, refined self-consistent run, so their difference is less sure.", "r²SCAN": 0.252, "PBEsol": 0.236, "LAK": 0.264}, {"member": "S at the Σ3 (111)[1-10] symmetric tilt boundary of Cu (fcc), 3.01 per nm²", "note": "The clean boundary has 0.0251 fΩ m² in r²SCAN. In r²SCAN the guest hardly binds to this boundary, if at all, so it wouldn't gather there. Its site lies 2.0 Å from the plane. In r²SCAN and PBEsol and LAK this cell or the clean one lacks the second, refined self-consistent run, so their difference is less sure.", "r²SCAN": 0.362, "PBEsol": 0.339, "LAK": 0.384}, {"member": "S at the Σ3 (112)[1-10] symmetric tilt boundary of Cu (fcc), 3.19 per nm²", "note": "The clean boundary has 0.105 fΩ m² in r²SCAN. From its start at the searched site the grains slid by 0.2 Å, and neighbours' distances changed by up to 0.6 Å. So the boundary has changed its form, and the added resistance includes that. In r²SCAN and PBEsol and LAK this cell or the clean one lacks the second, refined self-consistent run, so their difference is less sure.", "r²SCAN": 0.427, "PBEsol": 0.387, "LAK": 0.459}, {"member": "S at the Σ5 (001) twist boundary of Cu (fcc), 3.13 per nm²", "note": "The clean boundary has 0.158 fΩ m² in r²SCAN. From its start at the searched site the grains slid by 0.8 Å, and neighbours' distances changed by up to 0.6 Å. So the boundary has changed its form, and the added resistance includes that. In r²SCAN and PBEsol and LAK this cell or the clean one lacks the second, refined self-consistent run, so their difference is less sure.", "r²SCAN": 0.521, "PBEsol": 0.497, "LAK": 0.541}, {"member": "S at the Σ5 (210)[001] symmetric tilt boundary of Cu (fcc), 3.5 per nm²", "note": "The clean boundary has 0.142 fΩ m² in r²SCAN.", "r²SCAN": 0.517, "PBEsol": 0.486, "LAK": 0.54}, {"member": "S at the Σ5 (310)[001] symmetric tilt boundary of Cu (fcc), 2.47 per nm²", "note": "The clean boundary has 0.153 fΩ m² in r²SCAN.", "r²SCAN": 0.3, "PBEsol": 0.279, "LAK": 0.317}, {"member": "S at the Σ7 (111) twist boundary of Cu (fcc), 2.58 per nm²", "note": "The clean boundary has 0.104 fΩ m² in r²SCAN. From its start at the searched site the grains slid by 0.4 Å, and neighbours' distances changed by up to 1.5 Å. So the boundary has changed its form, and the added resistance includes that. In r²SCAN and PBEsol and LAK this cell or the clean one lacks the second, refined self-consistent run, so their difference is less sure.", "r²SCAN": 0.261, "PBEsol": 0.237, "LAK": 0.281}, {"member": "S at the Σ7 (321)[-111] symmetric tilt boundary of Cu (fcc), 4.18 per nm²", "note": "The clean boundary has 0.157 fΩ m² in r²SCAN. In r²SCAN and PBEsol and LAK this cell or the clean one lacks the second, refined self-consistent run, so their difference is less sure.", "r²SCAN": 0.519, "PBEsol": 0.477, "LAK": 0.55}, {"member": "S at the Σ9 (111)/(-1-15)[1-10] asymmetric tilt boundary of Cu (fcc), 3.01 per nm²", "note": "The clean boundary has 0.143 fΩ m² in r²SCAN. A lower candidate was set aside, since its grains had distorted to their middles or its relaxation hadn't ended. In r²SCAN and PBEsol and LAK this cell or the clean one lacks the second, refined self-consistent run, so their difference is less sure.", "r²SCAN": 0.229, "PBEsol": 0.218, "LAK": 0.237}, {"member": "S at the Σ9 (114)[1-10] symmetric tilt boundary of Cu (fcc), 3.69 per nm²", "note": "The clean boundary has 0.118 fΩ m² in r²SCAN. Few or none of the search's random starts led straight to this form, so a lower one may well exist. In r²SCAN and PBEsol and LAK this cell or the clean one lacks the second, refined self-consistent run, so their difference is less sure.", "r²SCAN": 0.342, "PBEsol": 0.325, "LAK": 0.36}, {"member": "S at the Σ9 (221)[1-10] symmetric tilt boundary of Cu (fcc), 2.61 per nm²", "note": "The clean boundary has 0.248 fΩ m² in r²SCAN.", "r²SCAN": 0.264, "PBEsol": 0.239, "LAK": 0.284}, {"member": "S at the (10-11)[1-210] symmetric tilt boundary of Ru (hcp), 2.53 per nm²", "note": "The clean boundary has 0.284 fΩ m² in r²SCAN. In r²SCAN and PBEsol and LAK this cell or the clean one lacks the second, refined self-consistent run, so their difference is less sure.", "r²SCAN": 0.31, "PBEsol": 0.313, "LAK": 0.31}, {"member": "S at the (10-12)[1-210] symmetric tilt boundary of Ru (hcp), 2.92 per nm²", "note": "The clean boundary has 0.544 fΩ m² in r²SCAN. In r²SCAN and PBEsol and LAK this cell or the clean one lacks the second, refined self-consistent run, so their difference is less sure. In the transmission's longer slab r²SCAN leaves a force of 0.13 eV/Å on a relaxed atom.", "r²SCAN": 0.08, "PBEsol": 0.083, "LAK": 0.078}, {"member": "S at the (10-13)[1-210] symmetric tilt boundary of Ru (hcp), 2.25 per nm²", "note": "The clean boundary has 0.319 fΩ m² in r²SCAN. From its start at the searched site the grains slid by 0.1 Å, and neighbours' distances changed by up to 0.8 Å. So the boundary has changed its form, and the added resistance includes that. In r²SCAN and PBEsol and LAK this cell or the clean one lacks the second, refined self-consistent run, so their difference is less sure. In the transmission's longer slab r²SCAN leaves a force of 0.16 eV/Å on a relaxed atom.", "r²SCAN": 0.135, "PBEsol": 0.134, "LAK": 0.137}, {"member": "S at the (11-21)[1-100] symmetric tilt boundary of Ru (hcp), 2.39 per nm²", "note": "The clean boundary has 0.396 fΩ m² in r²SCAN. In r²SCAN and PBEsol and LAK this cell or the clean one lacks the second, refined self-consistent run, so their difference is less sure.", "r²SCAN": 0.233, "PBEsol": 0.233, "LAK": 0.235}, {"member": "S at the (11-22)[1-100] symmetric tilt boundary of Ru (hcp), 4.23 per nm²", "note": "The clean boundary has 0.392 fΩ m² in r²SCAN. In r²SCAN and PBEsol and LAK this cell or the clean one lacks the second, refined self-consistent run, so their difference is less sure.", "r²SCAN": 0.345, "PBEsol": 0.337, "LAK": 0.355}, {"member": "S at the (11-23)[1-100] symmetric tilt boundary of Ru (hcp), 3.63 per nm²", "note": "The clean boundary has 0.649 fΩ m² in r²SCAN. From its start at the searched site the grains slid by 0.8 Å, and neighbours' distances changed by up to 0.6 Å. So the boundary has changed its form, and the added resistance includes that. In r²SCAN and PBEsol and LAK this cell or the clean one lacks the second, refined self-consistent run, so their difference is less sure. In the transmission's longer slab r²SCAN leaves a force of 0.13 eV/Å on a relaxed atom.", "r²SCAN": 0.228, "PBEsol": 0.233, "LAK": 0.226}, {"member": "S at the (11-24)[1-100] symmetric tilt boundary of Ru (hcp), 3.1 per nm²", "note": "The clean boundary has 0.743 fΩ m² in r²SCAN. In r²SCAN and PBEsol and LAK this cell or the clean one lacks the second, refined self-consistent run, so their difference is less sure. In the transmission's longer slab r²SCAN leaves a force of 0.18 eV/Å on a relaxed atom.", "r²SCAN": -0.116, "PBEsol": -0.118, "LAK": -0.115}, {"member": "S at the (20-21)[1-210] symmetric tilt boundary of Ru (hcp), 4.18 per nm²", "note": "The clean boundary has 0.466 fΩ m² in r²SCAN. In r²SCAN and PBEsol and LAK this cell or the clean one lacks the second, refined self-consistent run, so their difference is less sure. In the transmission's longer slab r²SCAN leaves a force of 0.16 eV/Å on a relaxed atom.", "r²SCAN": 0.233, "PBEsol": 0.227, "LAK": 0.237}, {"member": "S at the (21-31) twin boundary of Ru (hcp), 3.21 per nm²", "note": "The clean boundary has 0.767 fΩ m² in r²SCAN. In r²SCAN and PBEsol and LAK this cell or the clean one lacks the second, refined self-consistent run, so their difference is less sure.", "r²SCAN": -0.005, "PBEsol": -0.002, "LAK": -0.012}, {"member": "S at the Σ11 (113)[1-10] symmetric tilt boundary of Ir (fcc), 2.72 per nm²", "note": "The clean boundary has 0.284 fΩ m² in r²SCAN. In r²SCAN and PBEsol and LAK and PBEsol+SOC this cell or the clean one lacks the second, refined self-consistent run, so their difference is less sure.", "r²SCAN": 0.15, "PBEsol": 0.149, "LAK": 0.153, "PBEsol+SOC": 0.136}, {"member": "S at the Σ11 (113)[1-10] symmetric tilt boundary of Mo (bcc), 3.04 per nm²", "note": "The clean boundary has 0.858 fΩ m² in r²SCAN. From its start at the searched site the grains slid by 0.0 Å, and neighbours' distances changed by up to 0.8 Å. So the boundary has changed its form, and the added resistance includes that. In r²SCAN and PBEsol and LAK this cell or the clean one lacks the second, refined self-consistent run, so their difference is less sure. In the transmission's longer slab r²SCAN leaves a force of 0.17 eV/Å on a relaxed atom.", "r²SCAN": 0.321, "PBEsol": 0.281, "LAK": 0.37}, {"member": "S at the Σ11 (113)[1-10] symmetric tilt boundary of Rh (fcc), 2.78 per nm²", "note": "The clean boundary has 0.194 fΩ m² in r²SCAN. In r²SCAN and PBEsol and LAK this cell or the clean one lacks the second, refined self-consistent run, so their difference is less sure.", "r²SCAN": 0.12, "PBEsol": 0.114, "LAK": 0.126}, {"member": "S at the Σ11 (332)[1-10] symmetric tilt boundary of Mo (bcc), 4.3 per nm²", "note": "The clean boundary has 0.914 fΩ m² in r²SCAN. In r²SCAN and PBEsol and LAK this cell or the clean one lacks the second, refined self-consistent run, so their difference is less sure. In the transmission's longer slab r²SCAN leaves a force of 0.12 eV/Å on a relaxed atom.", "r²SCAN": -0.024, "PBEsol": -0.033, "LAK": -0.022}, {"member": "S at the Σ13 (431)[-111] symmetric tilt boundary of Mo (bcc), 3.95 per nm²", "note": "The clean boundary has 0.811 fΩ m² in r²SCAN. In r²SCAN and PBEsol and LAK this cell or the clean one lacks the second, refined self-consistent run, so their difference is less sure. In the transmission's longer slab r²SCAN leaves a force of 0.12 eV/Å on a relaxed atom.", "r²SCAN": 0.163, "PBEsol": 0.155, "LAK": 0.176}, {"member": "S at the Σ13 (510)[001] symmetric tilt boundary of Mo (bcc), 3.95 per nm²", "note": "The clean boundary has 0.588 fΩ m² in r²SCAN. In r²SCAN and PBEsol and LAK this cell or the clean one lacks the second, refined self-consistent run, so their difference is less sure.", "r²SCAN": 0.403, "PBEsol": 0.379, "LAK": 0.433}, {"member": "S at the Σ17 (530)[001] symmetric tilt boundary of Mo (bcc), 3.46 per nm²", "note": "The clean boundary has 0.861 fΩ m² in r²SCAN. From its start at the searched site the grains slid by 0.7 Å, and neighbours' distances changed by up to 0.7 Å. So the boundary has changed its form, and the added resistance includes that. In r²SCAN and PBEsol and LAK this cell or the clean one lacks the second, refined self-consistent run, so their difference is less sure.", "r²SCAN": 0.143, "PBEsol": 0.128, "LAK": 0.146}, {"member": "S at the Σ19 (116)[1-10] symmetric tilt boundary of Mo (bcc), 3.27 per nm²", "note": "The clean boundary has 0.851 fΩ m² in r²SCAN. From its start at the searched site the grains slid by 0.4 Å, and neighbours' distances changed by up to 0.9 Å. So the boundary has changed its form, and the added resistance includes that. In r²SCAN and PBEsol and LAK this cell or the clean one lacks the second, refined self-consistent run, so their difference is less sure.", "r²SCAN": 0.33, "PBEsol": 0.323, "LAK": 0.329}, {"member": "S at the Σ3 (110) twist boundary of Mo (bcc), 2.37 per nm²", "note": "The clean boundary has 0.76 fΩ m² in r²SCAN. From its start at the searched site the grains slid by 0.4 Å, and neighbours' distances changed by up to 0.5 Å. So the boundary has changed its form, and the added resistance includes that. In r²SCAN and PBEsol and LAK this cell or the clean one lacks the second, refined self-consistent run, so their difference is less sure.", "r²SCAN": 0.149, "PBEsol": 0.137, "LAK": 0.166}, {"member": "S at the Σ3 (111)[1-10] symmetric tilt boundary of Ir (fcc), 3.12 per nm²", "note": "The clean boundary has 0.0979 fΩ m² in r²SCAN. In r²SCAN and PBEsol and LAK and PBEsol+SOC this cell or the clean one lacks the second, refined self-consistent run, so their difference is less sure.", "r²SCAN": 0.302, "PBEsol": 0.296, "LAK": 0.312, "PBEsol+SOC": 0.301}, {"member": "S at the Σ3 (111)[1-10] symmetric tilt boundary of Mo (bcc), 2.91 per nm²", "note": "The clean boundary has 0.787 fΩ m² in r²SCAN. The dilute search set a lower form aside, since the host changed in it or the guest left. In r²SCAN and PBEsol and LAK this cell or the clean one lacks the second, refined self-consistent run, so their difference is less sure.", "r²SCAN": 0.194, "PBEsol": 0.175, "LAK": 0.225}, {"member": "S at the Σ3 (111)[1-10] symmetric tilt boundary of Rh (fcc), 3.2 per nm²", "note": "The clean boundary has 0.0737 fΩ m² in r²SCAN. In r²SCAN and PBEsol and LAK this cell or the clean one lacks the second, refined self-consistent run, so their difference is less sure.", "r²SCAN": 0.253, "PBEsol": 0.249, "LAK": 0.258}, {"member": "S at the Σ3 (111)[1-10] symmetric tilt boundary of W (bcc), 2.87 per nm²", "note": "The clean boundary has 1.47 fΩ m² in r²SCAN. The methods differ by more than twofold on what the guest adds, so its size is unsettled. In r²SCAN and PBEsol and LAK and PBEsol+SOC this cell or the clean one lacks the second, refined self-consistent run, so their difference is less sure.", "r²SCAN": -0.14, "PBEsol": -0.14, "LAK": -0.2, "PBEsol+SOC": -0.02}, {"member": "S at the Σ3 (112)[1-10] symmetric tilt boundary of Ir (fcc), 2.76 per nm²", "note": "The clean boundary has 0.575 fΩ m² in r²SCAN. In r²SCAN and PBEsol and LAK and PBEsol+SOC this cell or the clean one lacks the second, refined self-consistent run, so their difference is less sure.", "r²SCAN": 0.119, "PBEsol": 0.114, "LAK": 0.129, "PBEsol+SOC": 0.117}, {"member": "S at the Σ3 (112)[1-10] symmetric tilt boundary of Mo (bcc), 2.74 per nm²", "note": "The clean boundary has 0.66 fΩ m² in r²SCAN. In r²SCAN and PBEsol and LAK this cell or the clean one lacks the second, refined self-consistent run, so their difference is less sure. In the transmission's longer slab r²SCAN leaves a force of 0.12 eV/Å on a relaxed atom.", "r²SCAN": 0.245, "PBEsol": 0.216, "LAK": 0.282}, {"member": "S at the Σ3 (112)[1-10] symmetric tilt boundary of Rh (fcc), 2.83 per nm²", "note": "The clean boundary has 0.368 fΩ m² in r²SCAN. The methods differ by more than twofold on what the guest adds, so its size is unsettled. In r²SCAN and PBEsol and LAK this cell or the clean one lacks the second, refined self-consistent run, so their difference is less sure.", "r²SCAN": 0.0, "PBEsol": -0.012, "LAK": 0.014}, {"member": "S at the Σ3 (112)[1-10] symmetric tilt boundary of W (bcc), 2.71 per nm²", "note": "The clean boundary has 0.996 fΩ m² in r²SCAN. In r²SCAN and PBEsol and LAK and PBEsol+SOC this cell or the clean one lacks the second, refined self-consistent run, so their difference is less sure. In the transmission's longer slab r²SCAN leaves a force of 0.10 eV/Å on a relaxed atom.", "r²SCAN": 0.33, "PBEsol": 0.269, "LAK": 0.37, "PBEsol+SOC": 0.28}, {"member": "S at the Σ5 (001) twist boundary of Ir (fcc), 2.71 per nm²", "note": "The clean boundary has 0.604 fΩ m² in r²SCAN. From its start at the searched site the grains slid by 0.4 Å, and neighbours' distances changed by up to 0.3 Å. So the boundary has changed its form, and the added resistance includes that. In r²SCAN and PBEsol and LAK and PBEsol+SOC this cell or the clean one lacks the second, refined self-consistent run, so their difference is less sure.", "r²SCAN": 0.196, "PBEsol": 0.177, "LAK": 0.221, "PBEsol+SOC": 0.181}, {"member": "S at the Σ5 (001) twist boundary of Mo (bcc), 2.01 per nm²", "note": "The clean boundary has 1.12 fΩ m² in r²SCAN. In r²SCAN and PBEsol and LAK this cell or the clean one lacks the second, refined self-consistent run, so their difference is less sure. In the transmission's longer slab r²SCAN leaves a force of 0.12 eV/Å on a relaxed atom.", "r²SCAN": 0.28, "PBEsol": 0.25, "LAK": 0.3}, {"member": "S at the Σ5 (001) twist boundary of Rh (fcc), 2.77 per nm²", "note": "The clean boundary has 0.398 fΩ m² in r²SCAN. From its start at the searched site the grains slid by 0.4 Å, and neighbours' distances changed by up to 0.3 Å. So the boundary has changed its form, and the added resistance includes that. In r²SCAN and PBEsol and LAK this cell or the clean one lacks the second, refined self-consistent run, so their difference is less sure.", "r²SCAN": 0.159, "PBEsol": 0.146, "LAK": 0.169}, {"member": "S at the Σ5 (210)[001] symmetric tilt boundary of Ir (fcc), 3.03 per nm²", "note": "The clean boundary has 0.456 fΩ m² in r²SCAN. From its start at the searched site the grains slid by 0.4 Å, and neighbours' distances changed by up to 0.6 Å. So the boundary has changed its form, and the added resistance includes that. In r²SCAN and PBEsol and LAK and PBEsol+SOC this cell or the clean one lacks the second, refined self-consistent run, so their difference is less sure.", "r²SCAN": 0.348, "PBEsol": 0.324, "LAK": 0.369, "PBEsol+SOC": 0.313}, {"member": "S at the Σ5 (210)[001] symmetric tilt boundary of Mo (bcc), 1.13 per nm²", "note": "The clean boundary has 0.946 fΩ m² in r²SCAN. In r²SCAN and PBEsol and LAK this cell or the clean one lacks the second, refined self-consistent run, so their difference is less sure.", "r²SCAN": 0.019, "PBEsol": 0.002, "LAK": 0.042}, {"member": "S at the Σ5 (210)[001] symmetric tilt boundary of Rh (fcc), 3.1 per nm²", "note": "The clean boundary has 0.309 fΩ m² in r²SCAN. From its start at the searched site the grains slid by 0.1 Å, and neighbours' distances changed by up to 0.6 Å. So the boundary has changed its form, and the added resistance includes that. In r²SCAN and PBEsol and LAK this cell or the clean one lacks the second, refined self-consistent run, so their difference is less sure. In the transmission's longer slab r²SCAN leaves a force of 0.11 eV/Å on a relaxed atom.", "r²SCAN": 0.132, "PBEsol": 0.13, "LAK": 0.133}, {"member": "S at the Σ5 (210)[001] symmetric tilt boundary of W (bcc), 1.11 per nm²", "note": "The clean boundary has 1.41 fΩ m² in r²SCAN. In r²SCAN and PBEsol and LAK and PBEsol+SOC this cell or the clean one lacks the second, refined self-consistent run, so their difference is less sure. In the transmission's longer slab r²SCAN leaves a force of 0.14 eV/Å on a relaxed atom.", "r²SCAN": 0.0, "PBEsol": -0.03, "LAK": 0.06, "PBEsol+SOC": 0.02}, {"member": "S at the Σ5 (310)[001] symmetric tilt boundary of Ir (fcc), 1.07 per nm²", "note": "The clean boundary has 0.789 fΩ m² in r²SCAN. In r²SCAN and PBEsol and LAK and PBEsol+SOC this cell or the clean one lacks the second, refined self-consistent run, so their difference is less sure. In the transmission's longer slab r²SCAN leaves a force of 0.11 eV/Å on a relaxed atom.", "r²SCAN": -0.015, "PBEsol": -0.022, "LAK": -0.009, "PBEsol+SOC": -0.043}, {"member": "S at the Σ5 (310)[001] symmetric tilt boundary of Mo (bcc), 3.19 per nm²", "note": "The clean boundary has 0.668 fΩ m² in r²SCAN. From its start at the searched site the grains slid by 0.7 Å, and neighbours' distances changed by up to 0.4 Å. So the boundary has changed its form, and the added resistance includes that. In r²SCAN and PBEsol and LAK this cell or the clean one lacks the second, refined self-consistent run, so their difference is less sure.", "r²SCAN": 0.25, "PBEsol": 0.238, "LAK": 0.273}, {"member": "S at the Σ5 (310)[001] symmetric tilt boundary of Rh (fcc), 4.38 per nm²", "note": "The clean boundary has 0.525 fΩ m² in r²SCAN. From its start at the searched site the grains slid by 0.4 Å, and neighbours' distances changed by up to 0.4 Å. So the boundary has changed its form, and the added resistance includes that. In r²SCAN and PBEsol and LAK this cell or the clean one lacks the second, refined self-consistent run, so their difference is less sure. In the transmission's longer slab r²SCAN leaves a force of 0.10 eV/Å on a relaxed atom.", "r²SCAN": 0.122, "PBEsol": 0.096, "LAK": 0.148}, {"member": "S at the Σ5 (310)[001] symmetric tilt boundary of W (bcc), 3.15 per nm²", "note": "The clean boundary has 1.13 fΩ m² in r²SCAN. From its start at the searched site the grains slid by 0.6 Å, and neighbours' distances changed by up to 0.2 Å. So the boundary has changed its form, and the added resistance includes that. The methods differ by more than twofold on what the guest adds, so its size is unsettled. In r²SCAN and PBEsol and LAK and PBEsol+SOC this cell or the clean one lacks the second, refined self-consistent run, so their difference is less sure.", "r²SCAN": 0.16, "PBEsol": 0.18, "LAK": 0.1, "PBEsol+SOC": 0.19}, {"member": "S at the Σ7 (0001) twist boundary of Ru (hcp), 2.26 per nm²", "note": "The clean boundary has 0.627 fΩ m² in r²SCAN. From its start at the searched site the grains slid by 0.2 Å, and neighbours' distances changed by up to 1.2 Å. So the boundary has changed its form, and the added resistance includes that. In r²SCAN and PBEsol and LAK this cell or the clean one lacks the second, refined self-consistent run, so their difference is less sure.", "r²SCAN": 0.024, "PBEsol": 0.023, "LAK": 0.027}, {"member": "S at the Σ7 (21-30)[0001] symmetric tilt boundary of Ru (hcp), 3.28 per nm²", "note": "The clean boundary has 0.576 fΩ m² in r²SCAN. From its start at the searched site the grains slid by 0.4 Å, and neighbours' distances changed by up to 0.6 Å. So the boundary has changed its form, and the added resistance includes that. In r²SCAN and PBEsol and LAK this cell or the clean one lacks the second, refined self-consistent run, so their difference is less sure.", "r²SCAN": 0.227, "PBEsol": 0.229, "LAK": 0.228}, {"member": "S at the Σ7 (321)[-111] symmetric tilt boundary of Ir (fcc), 3.62 per nm²", "note": "The clean boundary has 0.755 fΩ m² in r²SCAN. From its start at the searched site the grains slid by 0.5 Å, and neighbours' distances changed by up to 0.4 Å. So the boundary has changed its form, and the added resistance includes that. In r²SCAN and PBEsol and LAK and PBEsol+SOC this cell or the clean one lacks the second, refined self-consistent run, so their difference is less sure.", "r²SCAN": 0.016, "PBEsol": 0.016, "LAK": 0.003, "PBEsol+SOC": 0.031}, {"member": "S at the Σ7 (321)[-111] symmetric tilt boundary of Mo (bcc), 2.69 per nm²", "note": "The clean boundary has 0.767 fΩ m² in r²SCAN. In r²SCAN and PBEsol and LAK this cell or the clean one lacks the second, refined self-consistent run, so their difference is less sure. In the transmission's longer slab r²SCAN leaves a force of 0.12 eV/Å on a relaxed atom.", "r²SCAN": 0.261, "PBEsol": 0.239, "LAK": 0.29}, {"member": "S at the Σ7 (321)[-111] symmetric tilt boundary of Rh (fcc), 3.7 per nm²", "note": "The clean boundary has 0.503 fΩ m² in r²SCAN. From its start at the searched site the grains slid by 0.5 Å, and neighbours' distances changed by up to 0.2 Å. So the boundary has changed its form, and the added resistance includes that. In r²SCAN and PBEsol and LAK this cell or the clean one lacks the second, refined self-consistent run, so their difference is less sure.", "r²SCAN": 0.047, "PBEsol": 0.045, "LAK": 0.054}, {"member": "S at the Σ9 (114)[1-10] symmetric tilt boundary of Ir (fcc), 3.19 per nm²", "note": "The clean boundary has 0.55 fΩ m² in r²SCAN. Few or none of the search's random starts led straight to this form, so a lower one may well exist. From its start at the searched site the grains slid by 0.3 Å, and neighbours' distances changed by up to 0.8 Å. So the boundary has changed its form, and the added resistance includes that. In r²SCAN and PBEsol and LAK and PBEsol+SOC this cell or the clean one lacks the second, refined self-consistent run, so their difference is less sure.", "r²SCAN": 0.138, "PBEsol": 0.131, "LAK": 0.152, "PBEsol+SOC": 0.131}, {"member": "S at the Σ9 (114)[1-10] symmetric tilt boundary of Mo (bcc), 2.37 per nm²", "note": "The clean boundary has 0.891 fΩ m² in r²SCAN. In r²SCAN and PBEsol and LAK this cell or the clean one lacks the second, refined self-consistent run, so their difference is less sure.", "r²SCAN": 0.136, "PBEsol": 0.135, "LAK": 0.14}, {"member": "S at the Σ9 (114)[1-10] symmetric tilt boundary of Rh (fcc), 3.26 per nm²", "note": "The clean boundary has 0.41 fΩ m² in r²SCAN. From its start at the searched site the grains slid by 0.4 Å, and neighbours' distances changed by up to 0.4 Å. So the boundary has changed its form, and the added resistance includes that. In r²SCAN and PBEsol and LAK this cell or the clean one lacks the second, refined self-consistent run, so their difference is less sure.", "r²SCAN": 0.133, "PBEsol": 0.126, "LAK": 0.141}, {"member": "S at the Σ9 (114)[1-10] symmetric tilt boundary of W (bcc), 2.35 per nm²", "note": "The clean boundary has 1.32 fΩ m² in r²SCAN. In r²SCAN and PBEsol and LAK and PBEsol+SOC this cell or the clean one lacks the second, refined self-consistent run, so their difference is less sure. In the transmission's longer slab r²SCAN leaves a force of 0.10 eV/Å on a relaxed atom.", "r²SCAN": 0.28, "PBEsol": 0.24, "LAK": 0.31, "PBEsol+SOC": 0.21}, {"member": "S at the Σ9 (221)[1-10] symmetric tilt boundary of Ir (fcc), 2.25 per nm²", "note": "The clean boundary has 0.634 fΩ m² in r²SCAN. In r²SCAN and PBEsol and LAK and PBEsol+SOC this cell or the clean one lacks the second, refined self-consistent run, so their difference is less sure.", "r²SCAN": 0.066, "PBEsol": 0.068, "LAK": 0.068, "PBEsol+SOC": 0.059}, {"member": "S at the Σ9 (221)[1-10] symmetric tilt boundary of Mo (bcc), 3.36 per nm²", "note": "The clean boundary has 0.894 fΩ m² in r²SCAN. In r²SCAN and PBEsol and LAK this cell or the clean one lacks the second, refined self-consistent run, so their difference is less sure.", "r²SCAN": 0.206, "PBEsol": 0.19, "LAK": 0.233}, {"member": "S at the Σ9 (221)[1-10] symmetric tilt boundary of Rh (fcc), 2.31 per nm²", "note": "The clean boundary has 0.404 fΩ m² in r²SCAN. In r²SCAN and PBEsol and LAK this cell or the clean one lacks the second, refined self-consistent run, so their difference is less sure.", "r²SCAN": 0.086, "PBEsol": 0.084, "LAK": 0.088}, {"member": "S in place of Al at the (101)[010] symmetric tilt boundary of CuAl2 (θ phase), 4.34 per nm²", "note": "The clean boundary has 0.669 fΩ m² in r²SCAN. In r²SCAN and PBEsol and LAK this cell or the clean one lacks the second, refined self-consistent run, so their difference is less sure.", "r²SCAN": 0.762, "PBEsol": 0.661, "LAK": 0.822}, {"member": "S in place of Al at the (112)[1-10] symmetric tilt boundary of CuAl2 (θ phase), 1.21 per nm²", "note": "The clean boundary has 0.588 fΩ m² in r²SCAN. Its disturbed atoms lie in separate layers, or spread over more than 9 Å, so it may include a fault beside the named boundary, and its values are those of the whole. Few or none of the search's random starts led straight to this form, so a lower one may well exist. In r²SCAN and PBEsol and LAK this cell or the clean one lacks the second, refined self-consistent run, so their difference is less sure.", "r²SCAN": 0.172, "PBEsol": 0.156, "LAK": 0.179}, {"member": "S in place of Al at the (211) twin boundary of CuAl2 (θ phase), 2.71 per nm²", "note": "The clean boundary has 0.914 fΩ m² in r²SCAN. Its disturbed atoms lie in separate layers, or spread over more than 9 Å, so it may include a fault beside the named boundary, and its values are those of the whole. In r²SCAN and PBEsol and LAK this cell or the clean one lacks the second, refined self-consistent run, so their difference is less sure.", "r²SCAN": 0.295, "PBEsol": 0.271, "LAK": 0.3}, {"member": "S in place of Al at the Σ11 (113)[1-10] symmetric tilt boundary of Al3Sc (L12), 1.81 per nm²", "note": "The clean boundary has 1.74 fΩ m² in r²SCAN. In r²SCAN and PBEsol and LAK this cell or the clean one lacks the second, refined self-consistent run, so their difference is less sure.", "r²SCAN": 0.05, "PBEsol": 0.02, "LAK": 0.08}, {"member": "S in place of Al at the Σ3 (111)[1-10] symmetric tilt boundary of NiAl (CsCl type), 3.52 per nm²", "note": "The clean boundary has 0.7 fΩ m² in r²SCAN. In r²SCAN and PBEsol and LAK this cell or the clean one lacks the second, refined self-consistent run, so their difference is less sure.", "r²SCAN": 0.452, "PBEsol": 0.438, "LAK": 0.464}, {"member": "S in place of Al at the Σ3 (111)[1-10] symmetric tilt boundary of RuAl (CsCl type), 3.24 per nm²", "note": "The clean boundary has 1.5 fΩ m² in r²SCAN. The methods differ by more than twofold on what the guest adds, so its size is unsettled. In r²SCAN and PBEsol and LAK this cell or the clean one lacks the second, refined self-consistent run, so their difference is less sure.", "r²SCAN": 0.17, "PBEsol": 0.1, "LAK": 0.21}, {"member": "S in place of Al at the Σ3 (112)[1-10] symmetric tilt boundary of Al3Sc (L12), 1.22 per nm²", "note": "The clean boundary has 1.78 fΩ m² in r²SCAN. In r²SCAN and PBEsol and LAK this cell or the clean one lacks the second, refined self-consistent run, so their difference is less sure. In the transmission's longer slab r²SCAN leaves a force of 0.10 eV/Å on a relaxed atom.", "r²SCAN": 0.01, "PBEsol": 0.01, "LAK": 0.03}, {"member": "S in place of Al at the Σ3 (112)[1-10] symmetric tilt boundary of NiAl (CsCl type), 2.49 per nm²", "note": "The clean boundary has 0.291 fΩ m² in r²SCAN. In r²SCAN and PBEsol and LAK this cell or the clean one lacks the second, refined self-consistent run, so their difference is less sure.", "r²SCAN": 0.37, "PBEsol": 0.357, "LAK": 0.377}, {"member": "S in place of Al at the Σ3 (112)[1-10] symmetric tilt boundary of RuAl (CsCl type), 2.29 per nm²", "note": "The clean boundary has 0.655 fΩ m² in r²SCAN. In r²SCAN and PBEsol and LAK this cell or the clean one lacks the second, refined self-consistent run, so their difference is less sure.", "r²SCAN": 0.152, "PBEsol": 0.149, "LAK": 0.154}, {"member": "S in place of Al at the Σ5 (210)[001] symmetric tilt boundary of Al3Sc (L12), 2.68 per nm²", "note": "The clean boundary has 1.54 fΩ m² in r²SCAN. From its start at the searched site the grains slid by 0.4 Å, and neighbours' distances changed by up to 0.3 Å. So the boundary has changed its form, and the added resistance includes that. In r²SCAN and PBEsol and LAK this cell or the clean one lacks the second, refined self-consistent run, so their difference is less sure.", "r²SCAN": 0.52, "PBEsol": 0.48, "LAK": 0.55}, {"member": "S in place of Al at the Σ5 (210)[001] symmetric tilt boundary of NiAl (CsCl type), 2.73 per nm²", "note": "The clean boundary has 0.817 fΩ m² in r²SCAN. In r²SCAN and PBEsol and LAK this cell or the clean one lacks the second, refined self-consistent run, so their difference is less sure.", "r²SCAN": 0.039, "PBEsol": 0.043, "LAK": 0.037}, {"member": "S in place of Al at the Σ5 (210)[001] symmetric tilt boundary of RuAl (CsCl type), 2.51 per nm²", "note": "The clean boundary has 1.81 fΩ m² in r²SCAN. In r²SCAN and PBEsol and LAK this cell or the clean one lacks the second, refined self-consistent run, so their difference is less sure. In the transmission's longer slab r²SCAN leaves a force of 0.16 eV/Å on a relaxed atom.", "r²SCAN": 0.71, "PBEsol": 0.66, "LAK": 0.79}, {"member": "S in place of Al at the Σ5 (310)[001] symmetric tilt boundary of Al3Sc (L12), 1.89 per nm²", "note": "The clean boundary has 1.79 fΩ m² in r²SCAN. In r²SCAN and PBEsol and LAK this cell or the clean one lacks the second, refined self-consistent run, so their difference is less sure.", "r²SCAN": 0.48, "PBEsol": 0.47, "LAK": 0.5}, {"member": "S in place of Al at the Σ5 (310)[001] symmetric tilt boundary of CuAl2 (θ phase), 2.2 per nm²", "note": "The clean boundary has 0.502 fΩ m² in r²SCAN. Its disturbed atoms lie in separate layers, or spread over more than 9 Å, so it may include a fault beside the named boundary, and its values are those of the whole. In r²SCAN and PBEsol and LAK this cell or the clean one lacks the second, refined self-consistent run, so their difference is less sure.", "r²SCAN": 0.337, "PBEsol": 0.336, "LAK": 0.356}, {"member": "S in place of Al at the Σ5 (310)[001] symmetric tilt boundary of NiAl (CsCl type), 3.86 per nm²", "note": "The clean boundary has 0.575 fΩ m² in r²SCAN. From its start at the searched site the grains slid by 0.5 Å, and neighbours' distances changed by up to 0.4 Å. So the boundary has changed its form, and the added resistance includes that. In r²SCAN and PBEsol and LAK this cell or the clean one lacks the second, refined self-consistent run, so their difference is less sure.", "r²SCAN": 0.979, "PBEsol": 0.908, "LAK": 1.04}, {"member": "S in place of Al at the Σ5 (310)[001] symmetric tilt boundary of RuAl (CsCl type), 3.55 per nm²", "note": "The clean boundary has 2.39 fΩ m² in r²SCAN. In r²SCAN and PBEsol and LAK this cell or the clean one lacks the second, refined self-consistent run, so their difference is less sure. In the transmission's longer slab r²SCAN leaves a force of 0.11 eV/Å on a relaxed atom.", "r²SCAN": 0.13, "PBEsol": 0.08, "LAK": 0.17}, {"member": "S in place of Al at the Σ7 (321)[-111] symmetric tilt boundary of NiAl (CsCl type), 3.26 per nm²", "note": "The clean boundary has 0.739 fΩ m² in r²SCAN. From its start at the searched site the grains slid by 0.2 Å, and neighbours' distances changed by up to 0.7 Å. So the boundary has changed its form, and the added resistance includes that. In r²SCAN and PBEsol and LAK this cell or the clean one lacks the second, refined self-consistent run, so their difference is less sure.", "r²SCAN": 0.016, "PBEsol": 0.019, "LAK": -0.013}, {"member": "S in place of Al at the Σ7 (321)[-111] symmetric tilt boundary of RuAl (CsCl type), 3.0 per nm²", "note": "The clean boundary has 1.12 fΩ m² in r²SCAN. In r²SCAN and PBEsol and LAK this cell or the clean one lacks the second, refined self-consistent run, so their difference is less sure.", "r²SCAN": -0.05, "PBEsol": -0.02, "LAK": -0.09}, {"member": "S in place of Al at the Σ9 (221)[1-10] symmetric tilt boundary of NiAl (CsCl type), 4.06 per nm²", "note": "The clean boundary has 1.11 fΩ m² in r²SCAN. Few or none of the search's random starts led straight to this form, so a lower one may well exist. From its start at the searched site the grains slid by 0.5 Å, and neighbours' distances changed by up to 0.3 Å. So the boundary has changed its form, and the added resistance includes that. In r²SCAN and PBEsol and LAK this cell or the clean one lacks the second, refined self-consistent run, so their difference is less sure.", "r²SCAN": 0.15, "PBEsol": 0.14, "LAK": 0.15}, {"member": "S in place of Al at the Σ9 (221)[1-10] symmetric tilt boundary of RuAl (CsCl type), 3.75 per nm²", "note": "The clean boundary has 0.85 fΩ m² in r²SCAN. From its start at the searched site the grains slid by 0.0 Å, and neighbours' distances changed by up to 0.6 Å. So the boundary has changed its form, and the added resistance includes that. In r²SCAN and PBEsol and LAK this cell or the clean one lacks the second, refined self-consistent run, so their difference is less sure.", "r²SCAN": 0.378, "PBEsol": 0.367, "LAK": 0.372}, {"member": "S in place of Co at the Σ11 (113)[1-10] symmetric tilt boundary of CoSi2 (fluorite), 2.13 per nm²", "note": "The clean boundary has 1.99 fΩ m² in r²SCAN. In r²SCAN and PBEsol and LAK this cell or the clean one lacks the second, refined self-consistent run, so their difference is less sure.", "r²SCAN": 0.66, "PBEsol": 0.64, "LAK": 0.68}, {"member": "S in place of Co at the Σ3 (112)[1-10] symmetric tilt boundary of CoSi2 (fluorite), 2.89 per nm²", "note": "The clean boundary has 1.71 fΩ m² in r²SCAN. In r²SCAN and PBEsol and LAK this cell or the clean one lacks the second, refined self-consistent run, so their difference is less sure.", "r²SCAN": 0.89, "PBEsol": 0.77, "LAK": 0.97}, {"member": "S in place of Co at the Σ5 (310)[001] symmetric tilt boundary of CoSi2 (fluorite), 1.12 per nm²", "note": "The clean boundary has 2.35 fΩ m² in r²SCAN. Few or none of the search's random starts led straight to this form, so a lower one may well exist. The dilute search set a lower form aside, since the host changed in it or the guest left. In r²SCAN and PBEsol and LAK this cell or the clean one lacks the second, refined self-consistent run, so their difference is less sure.", "r²SCAN": -0.14, "PBEsol": -0.12, "LAK": -0.17}, {"member": "S in place of Co at the Σ9 (221)[1-10] symmetric tilt boundary of CoSi2 (fluorite), 2.36 per nm²", "note": "The clean boundary has 1.98 fΩ m² in r²SCAN. In r²SCAN the guest hardly binds to this boundary, if at all, so it wouldn't gather there. Its site lies 0.1 Å from the plane. From its start at the searched site the grains slid by 0.2 Å, and neighbours' distances changed by up to 1.0 Å. So the boundary has changed its form, and the added resistance includes that. In r²SCAN and PBEsol and LAK this cell or the clean one lacks the second, refined self-consistent run, so their difference is less sure.", "r²SCAN": 0.9, "PBEsol": 0.85, "LAK": 0.88}, {"member": "S in place of Cu at the (101)[010] symmetric tilt boundary of CuAl2 (θ phase), 4.34 per nm²", "note": "The clean boundary has 0.669 fΩ m² in r²SCAN. From its start at the searched site the grains slid by 1.5 Å, and neighbours' distances changed by up to 1.7 Å. So the boundary has changed its form, and the added resistance includes that. In r²SCAN and PBEsol and LAK this cell or the clean one lacks the second, refined self-consistent run, so their difference is less sure.", "r²SCAN": 0.948, "PBEsol": 0.787, "LAK": 1.03}, {"member": "S in place of Cu at the (112)[1-10] symmetric tilt boundary of CuAl2 (θ phase), 1.21 per nm²", "note": "The clean boundary has 0.588 fΩ m² in r²SCAN. Its disturbed atoms lie in separate layers, or spread over more than 9 Å, so it may include a fault beside the named boundary, and its values are those of the whole. Few or none of the search's random starts led straight to this form, so a lower one may well exist. In r²SCAN and PBEsol and LAK this cell or the clean one lacks the second, refined self-consistent run, so their difference is less sure.", "r²SCAN": 0.224, "PBEsol": 0.205, "LAK": 0.231}, {"member": "S in place of Cu at the (211) twin boundary of CuAl2 (θ phase), 2.71 per nm²", "note": "The clean boundary has 0.914 fΩ m² in r²SCAN. Its disturbed atoms lie in separate layers, or spread over more than 9 Å, so it may include a fault beside the named boundary, and its values are those of the whole. From its start at the searched site the grains slid by 0.3 Å, and neighbours' distances changed by up to 1.4 Å. So the boundary has changed its form, and the added resistance includes that. In r²SCAN and PBEsol and LAK this cell or the clean one lacks the second, refined self-consistent run, so their difference is less sure.", "r²SCAN": 0.351, "PBEsol": 0.293, "LAK": 0.369}, {"member": "S in place of Cu at the Σ5 (310)[001] symmetric tilt boundary of CuAl2 (θ phase), 2.2 per nm²", "note": "The clean boundary has 0.502 fΩ m² in r²SCAN. Its disturbed atoms lie in separate layers, or spread over more than 9 Å, so it may include a fault beside the named boundary, and its values are those of the whole. From its start at the searched site the grains slid by 0.4 Å, and neighbours' distances changed by up to 0.4 Å. So the boundary has changed its form, and the added resistance includes that. In r²SCAN and PBEsol and LAK this cell or the clean one lacks the second, refined self-consistent run, so their difference is less sure.", "r²SCAN": 0.322, "PBEsol": 0.327, "LAK": 0.333}, {"member": "S in place of Mo at the (112)[1-10] symmetric tilt boundary of MoSi2 (C11b), 2.44 per nm²", "note": "The clean boundary has 14.8 fΩ m² in r²SCAN. The methods differ by more than twofold on what the guest adds, so its size is unsettled. In r²SCAN and PBEsol and LAK this cell or the clean one lacks the second, refined self-consistent run, so their difference is less sure. That matters more in this crystal. In the transmission's longer slab r²SCAN leaves a force of 0.11 eV/Å on a relaxed atom. In r²SCAN, PBEsol and LAK: a crystal has few channels. ", "r²SCAN": -0.5, "PBEsol": -1.6, "LAK": 0.0}, {"member": "S in place of Ni at the (011) twin boundary of NiSi (MnP type), 3.01 per nm²", "note": "The clean boundary has 1.84 fΩ m² in r²SCAN. From its start at the searched site the grains slid by 0.1 Å, and neighbours' distances changed by up to 1.0 Å. So the boundary has changed its form, and the added resistance includes that. In r²SCAN and PBEsol and LAK this cell or the clean one lacks the second, refined self-consistent run, so their difference is less sure.", "r²SCAN": 0.75, "PBEsol": 0.71, "LAK": 0.77}, {"member": "S in place of Ni at the (101) twin boundary of NiSi (MnP type), 0.99 per nm²", "note": "The clean boundary has 1.67 fΩ m² in r²SCAN. Few or none of the search's random starts led straight to this form, so a lower one may well exist. In r²SCAN and PBEsol and LAK this cell or the clean one lacks the second, refined self-consistent run, so their difference is less sure.", "r²SCAN": -0.09, "PBEsol": -0.06, "LAK": -0.12}, {"member": "S in place of Ni at the (110) twin boundary of NiSi (MnP type), 2.94 per nm²", "note": "The clean boundary has 1.17 fΩ m² in r²SCAN. In r²SCAN and PBEsol and LAK this cell or the clean one lacks the second, refined self-consistent run, so their difference is less sure.", "r²SCAN": 0.71, "PBEsol": 0.64, "LAK": 0.77}, {"member": "S in place of Ni at the (111) twin boundary of NiSi (MnP type), 2.63 per nm²", "note": "The clean boundary has 1.55 fΩ m² in r²SCAN. In r²SCAN and PBEsol and LAK this cell or the clean one lacks the second, refined self-consistent run, so their difference is less sure.", "r²SCAN": 0.25, "PBEsol": 0.28, "LAK": 0.21}, {"member": "S in place of Ni at the Σ3 (111)[1-10] symmetric tilt boundary of NiAl (CsCl type), 3.52 per nm²", "note": "The clean boundary has 0.7 fΩ m² in r²SCAN. From its start at the searched site the grains slid by 0.4 Å, and neighbours' distances changed by up to 0.5 Å. So the boundary has changed its form, and the added resistance includes that. In r²SCAN and PBEsol and LAK this cell or the clean one lacks the second, refined self-consistent run, so their difference is less sure.", "r²SCAN": 0.702, "PBEsol": 0.607, "LAK": 0.779}, {"member": "S in place of Ni at the Σ3 (112)[1-10] symmetric tilt boundary of NiAl (CsCl type), 2.49 per nm²", "note": "The clean boundary has 0.291 fΩ m² in r²SCAN. In r²SCAN and PBEsol and LAK this cell or the clean one lacks the second, refined self-consistent run, so their difference is less sure.", "r²SCAN": 0.517, "PBEsol": 0.496, "LAK": 0.532}, {"member": "S in place of Ni at the Σ5 (210)[001] symmetric tilt boundary of NiAl (CsCl type), 2.73 per nm²", "note": "The clean boundary has 0.817 fΩ m² in r²SCAN. From its start at the searched site the grains slid by 0.7 Å, and neighbours' distances changed by up to 0.7 Å. So the boundary has changed its form, and the added resistance includes that. In r²SCAN and PBEsol and LAK this cell or the clean one lacks the second, refined self-consistent run, so their difference is less sure.", "r²SCAN": 0.376, "PBEsol": 0.341, "LAK": 0.401}, {"member": "S in place of Ni at the Σ5 (310)[001] symmetric tilt boundary of NiAl (CsCl type), 3.86 per nm²", "note": "The clean boundary has 0.575 fΩ m² in r²SCAN. In r²SCAN and PBEsol and LAK this cell or the clean one lacks the second, refined self-consistent run, so their difference is less sure.", "r²SCAN": 0.749, "PBEsol": 0.698, "LAK": 0.778}, {"member": "S in place of Ni at the Σ7 (321)[-111] symmetric tilt boundary of NiAl (CsCl type), 3.26 per nm²", "note": "The clean boundary has 0.739 fΩ m² in r²SCAN. From its start at the searched site the grains slid by 0.6 Å, and neighbours' distances changed by up to 0.9 Å. So the boundary has changed its form, and the added resistance includes that. In r²SCAN and PBEsol and LAK this cell or the clean one lacks the second, refined self-consistent run, so their difference is less sure.", "r²SCAN": 0.736, "PBEsol": 0.663, "LAK": 0.765}, {"member": "S in place of Ni at the Σ9 (221)[1-10] symmetric tilt boundary of NiAl (CsCl type), 4.06 per nm²", "note": "The clean boundary has 1.11 fΩ m² in r²SCAN. Few or none of the search's random starts led straight to this form, so a lower one may well exist. From its start at the searched site the grains slid by 0.8 Å, and neighbours' distances changed by up to 1.1 Å. So the boundary has changed its form, and the added resistance includes that. In r²SCAN and PBEsol and LAK this cell or the clean one lacks the second, refined self-consistent run, so their difference is less sure.", "r²SCAN": 0.42, "PBEsol": 0.37, "LAK": 0.46}, {"member": "S in place of Ru at the Σ3 (111)[1-10] symmetric tilt boundary of RuAl (CsCl type), 3.24 per nm²", "note": "The clean boundary has 1.5 fΩ m² in r²SCAN. In r²SCAN and PBEsol and LAK this cell or the clean one lacks the second, refined self-consistent run, so their difference is less sure.", "r²SCAN": 0.69, "PBEsol": 0.53, "LAK": 0.85}, {"member": "S in place of Ru at the Σ3 (112)[1-10] symmetric tilt boundary of RuAl (CsCl type), 2.29 per nm²", "note": "The clean boundary has 0.655 fΩ m² in r²SCAN. In r²SCAN and PBEsol and LAK this cell or the clean one lacks the second, refined self-consistent run, so their difference is less sure.", "r²SCAN": 0.589, "PBEsol": 0.553, "LAK": 0.623}, {"member": "S in place of Ru at the Σ5 (210)[001] symmetric tilt boundary of RuAl (CsCl type), 2.51 per nm²", "note": "The clean boundary has 1.81 fΩ m² in r²SCAN. In r²SCAN and PBEsol and LAK this cell or the clean one lacks the second, refined self-consistent run, so their difference is less sure. In the transmission's longer slab r²SCAN leaves a force of 0.16 eV/Å on a relaxed atom.", "r²SCAN": 0.14, "PBEsol": 0.14, "LAK": 0.15}, {"member": "S in place of Ru at the Σ5 (310)[001] symmetric tilt boundary of RuAl (CsCl type), 3.55 per nm²", "note": "The clean boundary has 2.39 fΩ m² in r²SCAN. From its start at the searched site the grains slid by 0.8 Å, and neighbours' distances changed by up to 0.5 Å. So the boundary has changed its form, and the added resistance includes that. In r²SCAN and PBEsol and LAK this cell or the clean one lacks the second, refined self-consistent run, so their difference is less sure. In the transmission's longer slab r²SCAN leaves a force of 0.11 eV/Å on a relaxed atom.", "r²SCAN": 0.04, "PBEsol": 0.08, "LAK": 0.02}, {"member": "S in place of Ru at the Σ7 (321)[-111] symmetric tilt boundary of RuAl (CsCl type), 3.0 per nm²", "note": "The clean boundary has 1.12 fΩ m² in r²SCAN. In r²SCAN and PBEsol and LAK this cell or the clean one lacks the second, refined self-consistent run, so their difference is less sure.", "r²SCAN": 0.62, "PBEsol": 0.57, "LAK": 0.64}, {"member": "S in place of Ru at the Σ9 (221)[1-10] symmetric tilt boundary of RuAl (CsCl type), 3.75 per nm²", "note": "The clean boundary has 0.85 fΩ m² in r²SCAN. From its start at the searched site the grains slid by 0.8 Å, and neighbours' distances changed by up to 0.7 Å. So the boundary has changed its form, and the added resistance includes that. In r²SCAN and PBEsol and LAK this cell or the clean one lacks the second, refined self-consistent run, so their difference is less sure.", "r²SCAN": 0.878, "PBEsol": 0.806, "LAK": 0.97}, {"member": "S in place of Sc at the Σ11 (113)[1-10] symmetric tilt boundary of Al3Sc (L12), 1.81 per nm²", "note": "The clean boundary has 1.74 fΩ m² in r²SCAN. In r²SCAN and PBEsol and LAK this cell or the clean one lacks the second, refined self-consistent run, so their difference is less sure.", "r²SCAN": 0.21, "PBEsol": 0.17, "LAK": 0.21}, {"member": "S in place of Sc at the Σ3 (112)[1-10] symmetric tilt boundary of Al3Sc (L12), 1.22 per nm²", "note": "The clean boundary has 1.78 fΩ m² in r²SCAN. In r²SCAN and PBEsol and LAK this cell or the clean one lacks the second, refined self-consistent run, so their difference is less sure. In the transmission's longer slab r²SCAN leaves a force of 0.10 eV/Å on a relaxed atom.", "r²SCAN": 0.18, "PBEsol": 0.17, "LAK": 0.21}, {"member": "S in place of Sc at the Σ5 (210)[001] symmetric tilt boundary of Al3Sc (L12), 2.68 per nm²", "note": "The clean boundary has 1.54 fΩ m² in r²SCAN. In r²SCAN and PBEsol and LAK this cell or the clean one lacks the second, refined self-consistent run, so their difference is less sure.", "r²SCAN": 0.64, "PBEsol": 0.64, "LAK": 0.65}, {"member": "S in place of Sc at the Σ5 (310)[001] symmetric tilt boundary of Al3Sc (L12), 1.89 per nm²", "note": "The clean boundary has 1.79 fΩ m² in r²SCAN. In r²SCAN and PBEsol and LAK this cell or the clean one lacks the second, refined self-consistent run, so their difference is less sure.", "r²SCAN": 0.37, "PBEsol": 0.31, "LAK": 0.42}, {"member": "S in place of Si at the (011) twin boundary of NiSi (MnP type), 3.01 per nm²", "note": "The clean boundary has 1.84 fΩ m² in r²SCAN. In r²SCAN and PBEsol and LAK this cell or the clean one lacks the second, refined self-consistent run, so their difference is less sure.", "r²SCAN": 0.24, "PBEsol": 0.18, "LAK": 0.27}, {"member": "S in place of Si at the (011) twin boundary of TiSi2 (C54), 3.53 per nm²", "note": "The clean boundary has 0.827 fΩ m² in r²SCAN. In r²SCAN the guest hardly binds to this boundary, if at all, so it wouldn't gather there. Its site lies 1.9 Å from the plane. In r²SCAN and PBEsol and LAK this cell or the clean one lacks the second, refined self-consistent run, so their difference is less sure.", "r²SCAN": 0.555, "PBEsol": 0.535, "LAK": 0.582}, {"member": "S in place of Si at the (101) twin boundary of NiSi (MnP type), 1.98 per nm²", "note": "The clean boundary has 1.67 fΩ m² in r²SCAN. Few or none of the search's random starts led straight to this form, so a lower one may well exist. In r²SCAN and PBEsol and LAK this cell or the clean one lacks the second, refined self-consistent run, so their difference is less sure.", "r²SCAN": -0.16, "PBEsol": -0.17, "LAK": -0.15}, {"member": "S in place of Si at the (101) twin boundary of TiSi2 (C54), 2.49 per nm²", "note": "The clean boundary has 0.982 fΩ m² in r²SCAN. In r²SCAN the guest hardly binds to this boundary, if at all, so it wouldn't gather there. Its site lies 0.0 Å from the plane. In r²SCAN and PBEsol and LAK this cell or the clean one lacks the second, refined self-consistent run, so their difference is less sure.", "r²SCAN": 0.406, "PBEsol": 0.407, "LAK": 0.414}, {"member": "S in place of Si at the (110) twin boundary of NiSi (MnP type), 2.94 per nm²", "note": "The clean boundary has 1.17 fΩ m² in r²SCAN. In r²SCAN and PBEsol and LAK this cell or the clean one lacks the second, refined self-consistent run, so their difference is less sure.", "r²SCAN": 0.46, "PBEsol": 0.4, "LAK": 0.49}, {"member": "S in place of Si at the (111) twin boundary of NiSi (MnP type), 2.63 per nm²", "note": "The clean boundary has 1.55 fΩ m² in r²SCAN. In r²SCAN and PBEsol and LAK this cell or the clean one lacks the second, refined self-consistent run, so their difference is less sure.", "r²SCAN": 0.24, "PBEsol": 0.24, "LAK": 0.23}, {"member": "S in place of Si at the (112)[1-10] symmetric tilt boundary of MoSi2 (C11b), 2.44 per nm²", "note": "The clean boundary has 14.8 fΩ m² in r²SCAN. The methods differ by more than twofold on what the guest adds, so its size is unsettled. In r²SCAN and PBEsol and LAK this cell or the clean one lacks the second, refined self-consistent run, so their difference is less sure. That matters more in this crystal. In the transmission's longer slab r²SCAN leaves a force of 0.11 eV/Å on a relaxed atom. In r²SCAN, PBEsol and LAK: a crystal has few channels. ", "r²SCAN": -0.5, "PBEsol": -1.3, "LAK": 0.7}, {"member": "S in place of Si at the (113) twin boundary of TiSi2 (C54), 2.79 per nm²", "note": "The clean boundary has 1.67 fΩ m² in r²SCAN. From its start at the searched site the grains slid by 0.4 Å, and neighbours' distances changed by up to 0.2 Å. So the boundary has changed its form, and the added resistance includes that. In r²SCAN and PBEsol and LAK this cell or the clean one lacks the second, refined self-consistent run, so their difference is less sure.", "r²SCAN": 0.47, "PBEsol": 0.5, "LAK": 0.47}, {"member": "S in place of Si at the (131) twin boundary of TiSi2 (C54), 2.74 per nm²", "note": "The clean boundary has 1.94 fΩ m² in r²SCAN. In r²SCAN and PBEsol and LAK this cell or the clean one lacks the second, refined self-consistent run, so their difference is less sure.", "r²SCAN": 0.22, "PBEsol": 0.21, "LAK": 0.23}, {"member": "S in place of Si at the Σ11 (113)[1-10] symmetric tilt boundary of CoSi2 (fluorite), 2.13 per nm²", "note": "The clean boundary has 1.99 fΩ m² in r²SCAN. In r²SCAN and PBEsol and LAK this cell or the clean one lacks the second, refined self-consistent run, so their difference is less sure.", "r²SCAN": 0.81, "PBEsol": 0.67, "LAK": 0.92}, {"member": "S in place of Si at the Σ3 (112)[1-10] symmetric tilt boundary of CoSi2 (fluorite), 2.89 per nm²", "note": "The clean boundary has 1.71 fΩ m² in r²SCAN. From its start at the searched site the grains slid by 0.5 Å, and neighbours' distances changed by up to 0.3 Å. So the boundary has changed its form, and the added resistance includes that. In r²SCAN and PBEsol and LAK this cell or the clean one lacks the second, refined self-consistent run, so their difference is less sure.", "r²SCAN": -0.34, "PBEsol": -0.29, "LAK": -0.39}, {"member": "S in place of Si at the Σ5 (310)[001] symmetric tilt boundary of CoSi2 (fluorite), 1.12 per nm²", "note": "The clean boundary has 2.35 fΩ m² in r²SCAN. Few or none of the search's random starts led straight to this form, so a lower one may well exist. In r²SCAN and PBEsol and LAK this cell or the clean one lacks the second, refined self-consistent run, so their difference is less sure.", "r²SCAN": 0.25, "PBEsol": 0.23, "LAK": 0.28}, {"member": "S in place of Si at the Σ9 (221)[1-10] symmetric tilt boundary of CoSi2 (fluorite), 2.36 per nm²", "note": "The clean boundary has 1.98 fΩ m² in r²SCAN. In r²SCAN and PBEsol and LAK this cell or the clean one lacks the second, refined self-consistent run, so their difference is less sure.", "r²SCAN": -0.12, "PBEsol": -0.11, "LAK": -0.15}, {"member": "S in place of Ti at the (011) twin boundary of TiSi2 (C54), 3.53 per nm²", "note": "The clean boundary has 0.827 fΩ m² in r²SCAN. In r²SCAN and PBEsol and LAK this cell or the clean one lacks the second, refined self-consistent run, so their difference is less sure.", "r²SCAN": 1.15, "PBEsol": 1.14, "LAK": 1.19}, {"member": "S in place of Ti at the (101) twin boundary of TiSi2 (C54), 2.49 per nm²", "note": "The clean boundary has 0.982 fΩ m² in r²SCAN. From its start at the searched site the grains slid by 0.1 Å, and neighbours' distances changed by up to 0.9 Å. So the boundary has changed its form, and the added resistance includes that. In r²SCAN and PBEsol and LAK this cell or the clean one lacks the second, refined self-consistent run, so their difference is less sure.", "r²SCAN": 0.457, "PBEsol": 0.452, "LAK": 0.473}, {"member": "S in place of Ti at the (113) twin boundary of TiSi2 (C54), 2.79 per nm²", "note": "The clean boundary has 1.67 fΩ m² in r²SCAN. In r²SCAN and PBEsol and LAK this cell or the clean one lacks the second, refined self-consistent run, so their difference is less sure.", "r²SCAN": 1.17, "PBEsol": 1.12, "LAK": 1.17}, {"member": "S in place of Ti at the (131) twin boundary of TiSi2 (C54), 2.74 per nm²", "note": "The clean boundary has 1.94 fΩ m² in r²SCAN. Its lowest form touches its own image in this narrow cell, or nearly. From its start at the searched site the grains slid by 0.3 Å, and neighbours' distances changed by up to 0.7 Å. So the boundary has changed its form, and the added resistance includes that. In r²SCAN and PBEsol and LAK this cell or the clean one lacks the second, refined self-consistent run, so their difference is less sure.", "r²SCAN": 0.17, "PBEsol": 0.16, "LAK": 0.16}], "agreement": {"margin": 0.004, "all methods": {"on_each_member's_sign": {"agree": 125, "disagree": 4, "too_close_to_tell": 4}, "on_each_pair's_order": {"agree": 8161, "disagree": 421, "too_close_to_tell": 196}}, "PBEsol against r²SCAN": {"on_each_member's_sign": {"agree": 129, "disagree": 0, "too_close_to_tell": 4}, "on_each_pair's_order": {"agree": 8470, "disagree": 121, "too_close_to_tell": 187}, "mean_difference": -0.0362, "mean_absolute_difference_as_percent_of_the_mean_size": 12.4, "mean_absolute_difference_in_changes_between_members_as_percent_of_their_mean_size": 19.1}, "LAK against r²SCAN": {"on_each_member's_sign": {"agree": 127, "disagree": 2, "too_close_to_tell": 4}, "on_each_pair's_order": {"agree": 8362, "disagree": 247, "too_close_to_tell": 169}, "mean_difference": 0.0293, "mean_absolute_difference_as_percent_of_the_mean_size": 11.1, "mean_absolute_difference_in_changes_between_members_as_percent_of_their_mean_size": 17.0}, "PBEsol+SOC against r²SCAN": {"on_each_member's_sign": {"agree": 13, "disagree": 0, "too_close_to_tell": 1}, "on_each_pair's_order": {"agree": 88, "disagree": 3}, "mean_difference": -0.00314, "mean_absolute_difference_as_percent_of_the_mean_size": 18.3, "mean_absolute_difference_in_changes_between_members_as_percent_of_their_mean_size": 27.4}}}, {"quantity": "the added resistance, in % of the clean boundary's", "methods_and_checks": [{"for": ["S at the Σ11 (113)[1-10] symmetric tilt boundary of Cu (fcc), 3.14 per nm²", "S at the Σ11 (332)[1-10] symmetric tilt boundary of Cu (fcc), 3.34 per nm²", "S at the Σ13 (320)[001] symmetric tilt boundary of Cu (fcc), 4.34 per nm²", "S at the Σ13 (431)[-111] symmetric tilt boundary of Cu (fcc), 3.07 per nm²", "S at the Σ13 (510)[001] symmetric tilt boundary of Cu (fcc), 3.07 per nm²", "S at the Σ17 (410)[001] symmetric tilt boundary of Cu (fcc), 3.79 per nm²", "S at the Σ19 (331)[1-10] symmetric tilt boundary of Cu (fcc), 3.59 per nm²", "S at the Σ27 (115)[1-10] symmetric tilt boundary of Cu (fcc), 3.01 per nm²", "S at the Σ3 (111)[1-10] symmetric tilt boundary of Cu (fcc), 3.01 per nm²", "S at the Σ3 (112)[1-10] symmetric tilt boundary of Cu (fcc), 3.19 per nm²", "S at the Σ5 (001) twist boundary of Cu (fcc), 3.13 per nm²", "S at the Σ5 (210)[001] symmetric tilt boundary of Cu (fcc), 3.5 per nm²", "S at the Σ5 (310)[001] symmetric tilt boundary of Cu (fcc), 2.47 per nm²", "S at the Σ7 (111) twist boundary of Cu (fcc), 2.58 per nm²", "S at the Σ7 (321)[-111] symmetric tilt boundary of Cu (fcc), 4.18 per nm²", "S at the Σ9 (111)/(-1-15)[1-10] asymmetric tilt boundary of Cu (fcc), 3.01 per nm²", "S at the Σ9 (114)[1-10] symmetric tilt boundary of Cu (fcc), 3.69 per nm²", "S at the Σ9 (221)[1-10] symmetric tilt boundary of Cu (fcc), 2.61 per nm²", "S at the (10-11)[1-210] symmetric tilt boundary of Ru (hcp), 2.53 per nm²", "S at the (10-12)[1-210] symmetric tilt boundary of Ru (hcp), 2.92 per nm²", "S at the (10-13)[1-210] symmetric tilt boundary of Ru (hcp), 2.25 per nm²", "S at the (11-21)[1-100] symmetric tilt boundary of Ru (hcp), 2.39 per nm²", "S at the (11-22)[1-100] symmetric tilt boundary of Ru (hcp), 4.23 per nm²", "S at the (11-23)[1-100] symmetric tilt boundary of Ru (hcp), 3.63 per nm²", "S at the (11-24)[1-100] symmetric tilt boundary of Ru (hcp), 3.1 per nm²", "S at the (20-21)[1-210] symmetric tilt boundary of Ru (hcp), 4.18 per nm²", "S at the (21-31) twin boundary of Ru (hcp), 3.21 per nm²", "S at the Σ11 (113)[1-10] symmetric tilt boundary of Mo (bcc), 3.04 per nm²", "S at the Σ11 (113)[1-10] symmetric tilt boundary of Rh (fcc), 2.78 per nm²", "S at the Σ11 (332)[1-10] symmetric tilt boundary of Mo (bcc), 4.3 per nm²", "S at the Σ13 (431)[-111] symmetric tilt boundary of Mo (bcc), 3.95 per nm²", "S at the Σ13 (510)[001] symmetric tilt boundary of Mo (bcc), 3.95 per nm²", "S at the Σ17 (530)[001] symmetric tilt boundary of Mo (bcc), 3.46 per nm²", "S at the Σ19 (116)[1-10] symmetric tilt boundary of Mo (bcc), 3.27 per nm²", "S at the Σ3 (110) twist boundary of Mo (bcc), 2.37 per nm²", "S at the Σ3 (111)[1-10] symmetric tilt boundary of Mo (bcc), 2.91 per nm²", "S at the Σ3 (111)[1-10] symmetric tilt boundary of Rh (fcc), 3.2 per nm²", "S at the Σ3 (112)[1-10] symmetric tilt boundary of Mo (bcc), 2.74 per nm²", "S at the Σ3 (112)[1-10] symmetric tilt boundary of Rh (fcc), 2.83 per nm²", "S at the Σ5 (001) twist boundary of Mo (bcc), 2.01 per nm²", "S at the Σ5 (001) twist boundary of Rh (fcc), 2.77 per nm²", "S at the Σ5 (210)[001] symmetric tilt boundary of Mo (bcc), 1.13 per nm²", "S at the Σ5 (210)[001] symmetric tilt boundary of Rh (fcc), 3.1 per nm²", "S at the Σ5 (310)[001] symmetric tilt boundary of Mo (bcc), 3.19 per nm²", "S at the Σ5 (310)[001] symmetric tilt boundary of Rh (fcc), 4.38 per nm²", "S at the Σ7 (0001) twist boundary of Ru (hcp), 2.26 per nm²", "S at the Σ7 (21-30)[0001] symmetric tilt boundary of Ru (hcp), 3.28 per nm²", "S at the Σ7 (321)[-111] symmetric tilt boundary of Mo (bcc), 2.69 per nm²", "S at the Σ7 (321)[-111] symmetric tilt boundary of Rh (fcc), 3.7 per nm²", "S at the Σ9 (114)[1-10] symmetric tilt boundary of Mo (bcc), 2.37 per nm²", "S at the Σ9 (114)[1-10] symmetric tilt boundary of Rh (fcc), 3.26 per nm²", "S at the Σ9 (221)[1-10] symmetric tilt boundary of Mo (bcc), 3.36 per nm²", "S at the Σ9 (221)[1-10] symmetric tilt boundary of Rh (fcc), 2.31 per nm²", "S in place of Al at the (101)[010] symmetric tilt boundary of CuAl2 (θ phase), 4.34 per nm²", "S in place of Al at the (112)[1-10] symmetric tilt boundary of CuAl2 (θ phase), 1.21 per nm²", "S in place of Al at the (211) twin boundary of CuAl2 (θ phase), 2.71 per nm²", "S in place of Al at the Σ11 (113)[1-10] symmetric tilt boundary of Al3Sc (L12), 1.81 per nm²", "S in place of Al at the Σ3 (111)[1-10] symmetric tilt boundary of NiAl (CsCl type), 3.52 per nm²", "S in place of Al at the Σ3 (111)[1-10] symmetric tilt boundary of RuAl (CsCl type), 3.24 per nm²", "S in place of Al at the Σ3 (112)[1-10] symmetric tilt boundary of Al3Sc (L12), 1.22 per nm²", "S in place of Al at the Σ3 (112)[1-10] symmetric tilt boundary of NiAl (CsCl type), 2.49 per nm²", "S in place of Al at the Σ3 (112)[1-10] symmetric tilt boundary of RuAl (CsCl type), 2.29 per nm²", "S in place of Al at the Σ5 (210)[001] symmetric tilt boundary of Al3Sc (L12), 2.68 per nm²", "S in place of Al at the Σ5 (210)[001] symmetric tilt boundary of NiAl (CsCl type), 2.73 per nm²", "S in place of Al at the Σ5 (210)[001] symmetric tilt boundary of RuAl (CsCl type), 2.51 per nm²", "S in place of Al at the Σ5 (310)[001] symmetric tilt boundary of Al3Sc (L12), 1.89 per nm²", "S in place of Al at the Σ5 (310)[001] symmetric tilt boundary of CuAl2 (θ phase), 2.2 per nm²", "S in place of Al at the Σ5 (310)[001] symmetric tilt boundary of NiAl (CsCl type), 3.86 per nm²", "S in place of Al at the Σ5 (310)[001] symmetric tilt boundary of RuAl (CsCl type), 3.55 per nm²", "S in place of Al at the Σ7 (321)[-111] symmetric tilt boundary of NiAl (CsCl type), 3.26 per nm²", "S in place of Al at the Σ7 (321)[-111] symmetric tilt boundary of RuAl (CsCl type), 3.0 per nm²", "S in place of Al at the Σ9 (221)[1-10] symmetric tilt boundary of NiAl (CsCl type), 4.06 per nm²", "S in place of Al at the Σ9 (221)[1-10] symmetric tilt boundary of RuAl (CsCl type), 3.75 per nm²", "S in place of Co at the Σ11 (113)[1-10] symmetric tilt boundary of CoSi2 (fluorite), 2.13 per nm²", "S in place of Co at the Σ3 (112)[1-10] symmetric tilt boundary of CoSi2 (fluorite), 2.89 per nm²", "S in place of Co at the Σ5 (310)[001] symmetric tilt boundary of CoSi2 (fluorite), 1.12 per nm²", "S in place of Co at the Σ9 (221)[1-10] symmetric tilt boundary of CoSi2 (fluorite), 2.36 per nm²", "S in place of Cu at the (101)[010] symmetric tilt boundary of CuAl2 (θ phase), 4.34 per nm²", "S in place of Cu at the (112)[1-10] symmetric tilt boundary of CuAl2 (θ phase), 1.21 per nm²", "S in place of Cu at the (211) twin boundary of CuAl2 (θ phase), 2.71 per nm²", "S in place of Cu at the Σ5 (310)[001] symmetric tilt boundary of CuAl2 (θ phase), 2.2 per nm²", "S in place of Mo at the (112)[1-10] symmetric tilt boundary of MoSi2 (C11b), 2.44 per nm²", "S in place of Ni at the (011) twin boundary of NiSi (MnP type), 3.01 per nm²", "S in place of Ni at the (101) twin boundary of NiSi (MnP type), 0.99 per nm²", "S in place of Ni at the (110) twin boundary of NiSi (MnP type), 2.94 per nm²", "S in place of Ni at the (111) twin boundary of NiSi (MnP type), 2.63 per nm²", "S in place of Ni at the Σ3 (111)[1-10] symmetric tilt boundary of NiAl (CsCl type), 3.52 per nm²", "S in place of Ni at the Σ3 (112)[1-10] symmetric tilt boundary of NiAl (CsCl type), 2.49 per nm²", "S in place of Ni at the Σ5 (210)[001] symmetric tilt boundary of NiAl (CsCl type), 2.73 per nm²", "S in place of Ni at the Σ5 (310)[001] symmetric tilt boundary of NiAl (CsCl type), 3.86 per nm²", "S in place of Ni at the Σ7 (321)[-111] symmetric tilt boundary of NiAl (CsCl type), 3.26 per nm²", "S in place of Ni at the Σ9 (221)[1-10] symmetric tilt boundary of NiAl (CsCl type), 4.06 per nm²", "S in place of Ru at the Σ3 (111)[1-10] symmetric tilt boundary of RuAl (CsCl type), 3.24 per nm²", "S in place of Ru at the Σ3 (112)[1-10] symmetric tilt boundary of RuAl (CsCl type), 2.29 per nm²", "S in place of Ru at the Σ5 (210)[001] symmetric tilt boundary of RuAl (CsCl type), 2.51 per nm²", "S in place of Ru at the Σ5 (310)[001] symmetric tilt boundary of RuAl (CsCl type), 3.55 per nm²", "S in place of Ru at the Σ7 (321)[-111] symmetric tilt boundary of RuAl (CsCl type), 3.0 per nm²", "S in place of Ru at the Σ9 (221)[1-10] symmetric tilt boundary of RuAl (CsCl type), 3.75 per nm²", "S in place of Sc at the Σ11 (113)[1-10] symmetric tilt boundary of Al3Sc (L12), 1.81 per nm²", "S in place of Sc at the Σ3 (112)[1-10] symmetric tilt boundary of Al3Sc (L12), 1.22 per nm²", "S in place of Sc at the Σ5 (210)[001] symmetric tilt boundary of Al3Sc (L12), 2.68 per nm²", "S in place of Sc at the Σ5 (310)[001] symmetric tilt boundary of Al3Sc (L12), 1.89 per nm²", "S in place of Si at the (011) twin boundary of NiSi (MnP type), 3.01 per nm²", "S in place of Si at the (011) twin boundary of TiSi2 (C54), 3.53 per nm²", "S in place of Si at the (101) twin boundary of NiSi (MnP type), 1.98 per nm²", "S in place of Si at the (101) twin boundary of TiSi2 (C54), 2.49 per nm²", "S in place of Si at the (110) twin boundary of NiSi (MnP type), 2.94 per nm²", "S in place of Si at the (111) twin boundary of NiSi (MnP type), 2.63 per nm²", "S in place of Si at the (112)[1-10] symmetric tilt boundary of MoSi2 (C11b), 2.44 per nm²", "S in place of Si at the (113) twin boundary of TiSi2 (C54), 2.79 per nm²", "S in place of Si at the (131) twin boundary of TiSi2 (C54), 2.74 per nm²", "S in place of Si at the Σ11 (113)[1-10] symmetric tilt boundary of CoSi2 (fluorite), 2.13 per nm²", "S in place of Si at the Σ3 (112)[1-10] symmetric tilt boundary of CoSi2 (fluorite), 2.89 per nm²", "S in place of Si at the Σ5 (310)[001] symmetric tilt boundary of CoSi2 (fluorite), 1.12 per nm²", "S in place of Si at the Σ9 (221)[1-10] symmetric tilt boundary of CoSi2 (fluorite), 2.36 per nm²", "S in place of Ti at the (011) twin boundary of TiSi2 (C54), 3.53 per nm²", "S in place of Ti at the (101) twin boundary of TiSi2 (C54), 2.49 per nm²", "S in place of Ti at the (113) twin boundary of TiSi2 (C54), 2.79 per nm²", "S in place of Ti at the (131) twin boundary of TiSi2 (C54), 2.74 per nm²"], "about": "Landauer transmission from plane-wave DFT, in r²SCAN, PBEsol and LAK (the meta-GGA of Lebeda, Aschebrock and Kümmel), across one flat, ordered boundary that r²SCAN relaxed from potentials' proposals. The resistance leaves out the perfect crystals' ballistic one. We found no usable measurement of what a known amount of an impurity adds to a boundary's resistance. On elemental metals' clean boundaries this method missed its lab check, as in earlier studies, since real polycrystals resisted up to several times as much. The guests are an ordered array, relaxed from the lowest site that a dilute search found."}, {"for": ["S at the Σ11 (113)[1-10] symmetric tilt boundary of Ir (fcc), 2.72 per nm²", "S at the Σ3 (111)[1-10] symmetric tilt boundary of Ir (fcc), 3.12 per nm²", "S at the Σ3 (111)[1-10] symmetric tilt boundary of W (bcc), 2.87 per nm²", "S at the Σ3 (112)[1-10] symmetric tilt boundary of Ir (fcc), 2.76 per nm²", "S at the Σ3 (112)[1-10] symmetric tilt boundary of W (bcc), 2.71 per nm²", "S at the Σ5 (001) twist boundary of Ir (fcc), 2.71 per nm²", "S at the Σ5 (210)[001] symmetric tilt boundary of Ir (fcc), 3.03 per nm²", "S at the Σ5 (210)[001] symmetric tilt boundary of W (bcc), 1.11 per nm²", "S at the Σ5 (310)[001] symmetric tilt boundary of Ir (fcc), 1.07 per nm²", "S at the Σ5 (310)[001] symmetric tilt boundary of W (bcc), 3.15 per nm²", "S at the Σ7 (321)[-111] symmetric tilt boundary of Ir (fcc), 3.62 per nm²", "S at the Σ9 (114)[1-10] symmetric tilt boundary of Ir (fcc), 3.19 per nm²", "S at the Σ9 (114)[1-10] symmetric tilt boundary of W (bcc), 2.35 per nm²", "S at the Σ9 (221)[1-10] symmetric tilt boundary of Ir (fcc), 2.25 per nm²"], "about": "Landauer transmission from plane-wave DFT, in r²SCAN, PBEsol, LAK (the meta-GGA of Lebeda, Aschebrock and Kümmel) and PBEsol+SOC (with spin–orbit coupling), across one flat, ordered boundary that r²SCAN relaxed from potentials' proposals. The resistance leaves out the perfect crystals' ballistic one. We found no usable measurement of what a known amount of an impurity adds to a boundary's resistance. On elemental metals' clean boundaries this method missed its lab check, as in earlier studies, since real polycrystals resisted up to several times as much. The guests are an ordered array, relaxed from the lowest site that a dilute search found."}], "members": [{"member": "S at the Σ11 (113)[1-10] symmetric tilt boundary of Cu (fcc), 3.14 per nm²", "note": "The clean boundary has 0.065 fΩ m² in r²SCAN. In r²SCAN and PBEsol and LAK this cell or the clean one lacks the second, refined self-consistent run, so their difference is less sure.", "r²SCAN": 639.0, "PBEsol": 602.0, "LAK": 647.0}, {"member": "S at the Σ11 (332)[1-10] symmetric tilt boundary of Cu (fcc), 3.34 per nm²", "note": "The clean boundary has 0.183 fΩ m² in r²SCAN. In r²SCAN and PBEsol and LAK this cell or the clean one lacks the second, refined self-consistent run, so their difference is less sure.", "r²SCAN": 153.0, "PBEsol": 145.0, "LAK": 157.0}, {"member": "S at the Σ13 (320)[001] symmetric tilt boundary of Cu (fcc), 4.34 per nm²", "note": "The clean boundary has 0.117 fΩ m² in r²SCAN. From its start at the searched site the grains slid by 0.2 Å, and neighbours' distances changed by up to 0.6 Å. So the boundary has changed its form, and the added resistance includes that. In r²SCAN and PBEsol and LAK this cell or the clean one lacks the second, refined self-consistent run, so their difference is less sure.", "r²SCAN": 501.0, "PBEsol": 469.0, "LAK": 523.0}, {"member": "S at the Σ13 (431)[-111] symmetric tilt boundary of Cu (fcc), 3.07 per nm²", "note": "The clean boundary has 0.141 fΩ m² in r²SCAN. In r²SCAN and PBEsol and LAK this cell or the clean one lacks the second, refined self-consistent run, so their difference is less sure.", "r²SCAN": 305.0, "PBEsol": 297.0, "LAK": 303.0}, {"member": "S at the Σ13 (510)[001] symmetric tilt boundary of Cu (fcc), 3.07 per nm²", "note": "The clean boundary has 0.112 fΩ m² in r²SCAN. In r²SCAN and PBEsol and LAK this cell or the clean one lacks the second, refined self-consistent run, so their difference is less sure.", "r²SCAN": 304.0, "PBEsol": 282.0, "LAK": 313.0}, {"member": "S at the Σ17 (410)[001] symmetric tilt boundary of Cu (fcc), 3.79 per nm²", "note": "The clean boundary has 0.129 fΩ m² in r²SCAN. In r²SCAN and PBEsol and LAK this cell or the clean one lacks the second, refined self-consistent run, so their difference is less sure.", "r²SCAN": 399.0, "PBEsol": 370.0, "LAK": 411.0}, {"member": "S at the Σ19 (331)[1-10] symmetric tilt boundary of Cu (fcc), 3.59 per nm²", "note": "The clean boundary has 0.255 fΩ m² in r²SCAN. From its start at the searched site the grains slid by 1.4 Å, and neighbours' distances changed by up to 1.2 Å. So the boundary has changed its form, and the added resistance includes that. In r²SCAN and PBEsol and LAK this cell or the clean one lacks the second, refined self-consistent run, so their difference is less sure.", "r²SCAN": 73.0, "PBEsol": 68.0, "LAK": 73.0}, {"member": "S at the Σ27 (115)[1-10] symmetric tilt boundary of Cu (fcc), 3.01 per nm²", "note": "The clean boundary has 0.121 fΩ m² in r²SCAN. The bicrystal in which it was searched was distorted even in its grains' middles, so thicker grains may have another form. From its start at the searched site the grains slid by 0.2 Å, and neighbours' distances changed by up to 1.0 Å. So the boundary has changed its form, and the added resistance includes that. In r²SCAN and PBEsol and LAK this cell or the clean one lacks the second, refined self-consistent run, so their difference is less sure.", "r²SCAN": 207.0, "PBEsol": 194.0, "LAK": 212.0}, {"member": "S at the Σ3 (111)[1-10] symmetric tilt boundary of Cu (fcc), 3.01 per nm²", "note": "The clean boundary has 0.0251 fΩ m² in r²SCAN. In r²SCAN the guest hardly binds to this boundary, if at all, so it wouldn't gather there. Its site lies 2.0 Å from the plane. In r²SCAN and PBEsol and LAK this cell or the clean one lacks the second, refined self-consistent run, so their difference is less sure.", "r²SCAN": 1442.0, "PBEsol": 1271.0, "LAK": 1495.0}, {"member": "S at the Σ3 (112)[1-10] symmetric tilt boundary of Cu (fcc), 3.19 per nm²", "note": "The clean boundary has 0.105 fΩ m² in r²SCAN. From its start at the searched site the grains slid by 0.2 Å, and neighbours' distances changed by up to 0.6 Å. So the boundary has changed its form, and the added resistance includes that. In r²SCAN and PBEsol and LAK this cell or the clean one lacks the second, refined self-consistent run, so their difference is less sure.", "r²SCAN": 406.0, "PBEsol": 372.0, "LAK": 421.0}, {"member": "S at the Σ5 (001) twist boundary of Cu (fcc), 3.13 per nm²", "note": "The clean boundary has 0.158 fΩ m² in r²SCAN. From its start at the searched site the grains slid by 0.8 Å, and neighbours' distances changed by up to 0.6 Å. So the boundary has changed its form, and the added resistance includes that. In r²SCAN and PBEsol and LAK this cell or the clean one lacks the second, refined self-consistent run, so their difference is less sure.", "r²SCAN": 329.0, "PBEsol": 310.0, "LAK": 346.0}, {"member": "S at the Σ5 (210)[001] symmetric tilt boundary of Cu (fcc), 3.5 per nm²", "note": "The clean boundary has 0.142 fΩ m² in r²SCAN.", "r²SCAN": 364.0, "PBEsol": 348.0, "LAK": 370.0}, {"member": "S at the Σ5 (310)[001] symmetric tilt boundary of Cu (fcc), 2.47 per nm²", "note": "The clean boundary has 0.153 fΩ m² in r²SCAN.", "r²SCAN": 196.0, "PBEsol": 184.0, "LAK": 201.0}, {"member": "S at the Σ7 (111) twist boundary of Cu (fcc), 2.58 per nm²", "note": "The clean boundary has 0.104 fΩ m² in r²SCAN. From its start at the searched site the grains slid by 0.4 Å, and neighbours' distances changed by up to 1.5 Å. So the boundary has changed its form, and the added resistance includes that. In r²SCAN and PBEsol and LAK this cell or the clean one lacks the second, refined self-consistent run, so their difference is less sure.", "r²SCAN": 251.0, "PBEsol": 224.0, "LAK": 269.0}, {"member": "S at the Σ7 (321)[-111] symmetric tilt boundary of Cu (fcc), 4.18 per nm²", "note": "The clean boundary has 0.157 fΩ m² in r²SCAN. In r²SCAN and PBEsol and LAK this cell or the clean one lacks the second, refined self-consistent run, so their difference is less sure.", "r²SCAN": 332.0, "PBEsol": 307.0, "LAK": 339.0}, {"member": "S at the Σ9 (111)/(-1-15)[1-10] asymmetric tilt boundary of Cu (fcc), 3.01 per nm²", "note": "The clean boundary has 0.143 fΩ m² in r²SCAN. A lower candidate was set aside, since its grains had distorted to their middles or its relaxation hadn't ended. In r²SCAN and PBEsol and LAK this cell or the clean one lacks the second, refined self-consistent run, so their difference is less sure.", "r²SCAN": 161.0, "PBEsol": 151.0, "LAK": 163.0}, {"member": "S at the Σ9 (114)[1-10] symmetric tilt boundary of Cu (fcc), 3.69 per nm²", "note": "The clean boundary has 0.118 fΩ m² in r²SCAN. Few or none of the search's random starts led straight to this form, so a lower one may well exist. In r²SCAN and PBEsol and LAK this cell or the clean one lacks the second, refined self-consistent run, so their difference is less sure.", "r²SCAN": 290.0, "PBEsol": 276.0, "LAK": 295.0}, {"member": "S at the Σ9 (221)[1-10] symmetric tilt boundary of Cu (fcc), 2.61 per nm²", "note": "The clean boundary has 0.248 fΩ m² in r²SCAN.", "r²SCAN": 106.0, "PBEsol": 97.0, "LAK": 112.0}, {"member": "S at the (10-11)[1-210] symmetric tilt boundary of Ru (hcp), 2.53 per nm²", "note": "The clean boundary has 0.284 fΩ m² in r²SCAN. In r²SCAN and PBEsol and LAK this cell or the clean one lacks the second, refined self-consistent run, so their difference is less sure.", "r²SCAN": 109.0, "PBEsol": 110.0, "LAK": 108.0}, {"member": "S at the (10-12)[1-210] symmetric tilt boundary of Ru (hcp), 2.92 per nm²", "note": "The clean boundary has 0.544 fΩ m² in r²SCAN. In r²SCAN and PBEsol and LAK this cell or the clean one lacks the second, refined self-consistent run, so their difference is less sure. In the transmission's longer slab r²SCAN leaves a force of 0.13 eV/Å on a relaxed atom.", "r²SCAN": 15.0, "PBEsol": 15.0, "LAK": 14.0}, {"member": "S at the (10-13)[1-210] symmetric tilt boundary of Ru (hcp), 2.25 per nm²", "note": "The clean boundary has 0.319 fΩ m² in r²SCAN. From its start at the searched site the grains slid by 0.1 Å, and neighbours' distances changed by up to 0.8 Å. So the boundary has changed its form, and the added resistance includes that. In r²SCAN and PBEsol and LAK this cell or the clean one lacks the second, refined self-consistent run, so their difference is less sure. In the transmission's longer slab r²SCAN leaves a force of 0.16 eV/Å on a relaxed atom.", "r²SCAN": 42.0, "PBEsol": 42.0, "LAK": 43.0}, {"member": "S at the (11-21)[1-100] symmetric tilt boundary of Ru (hcp), 2.39 per nm²", "note": "The clean boundary has 0.396 fΩ m² in r²SCAN. In r²SCAN and PBEsol and LAK this cell or the clean one lacks the second, refined self-consistent run, so their difference is less sure.", "r²SCAN": 59.0, "PBEsol": 59.0, "LAK": 59.0}, {"member": "S at the (11-22)[1-100] symmetric tilt boundary of Ru (hcp), 4.23 per nm²", "note": "The clean boundary has 0.392 fΩ m² in r²SCAN. In r²SCAN and PBEsol and LAK this cell or the clean one lacks the second, refined self-consistent run, so their difference is less sure.", "r²SCAN": 88.0, "PBEsol": 86.0, "LAK": 90.0}, {"member": "S at the (11-23)[1-100] symmetric tilt boundary of Ru (hcp), 3.63 per nm²", "note": "The clean boundary has 0.649 fΩ m² in r²SCAN. From its start at the searched site the grains slid by 0.8 Å, and neighbours' distances changed by up to 0.6 Å. So the boundary has changed its form, and the added resistance includes that. In r²SCAN and PBEsol and LAK this cell or the clean one lacks the second, refined self-consistent run, so their difference is less sure. In the transmission's longer slab r²SCAN leaves a force of 0.13 eV/Å on a relaxed atom.", "r²SCAN": 35.0, "PBEsol": 36.0, "LAK": 34.0}, {"member": "S at the (11-24)[1-100] symmetric tilt boundary of Ru (hcp), 3.1 per nm²", "note": "The clean boundary has 0.743 fΩ m² in r²SCAN. In r²SCAN and PBEsol and LAK this cell or the clean one lacks the second, refined self-consistent run, so their difference is less sure. In the transmission's longer slab r²SCAN leaves a force of 0.18 eV/Å on a relaxed atom.", "r²SCAN": -16.0, "PBEsol": -16.0, "LAK": -15.0}, {"member": "S at the (20-21)[1-210] symmetric tilt boundary of Ru (hcp), 4.18 per nm²", "note": "The clean boundary has 0.466 fΩ m² in r²SCAN. In r²SCAN and PBEsol and LAK this cell or the clean one lacks the second, refined self-consistent run, so their difference is less sure. In the transmission's longer slab r²SCAN leaves a force of 0.16 eV/Å on a relaxed atom.", "r²SCAN": 50.0, "PBEsol": 48.0, "LAK": 51.0}, {"member": "S at the (21-31) twin boundary of Ru (hcp), 3.21 per nm²", "note": "The clean boundary has 0.767 fΩ m² in r²SCAN. In r²SCAN and PBEsol and LAK this cell or the clean one lacks the second, refined self-consistent run, so their difference is less sure.", "r²SCAN": -1.0, "PBEsol": 0.0, "LAK": -2.0}, {"member": "S at the Σ11 (113)[1-10] symmetric tilt boundary of Ir (fcc), 2.72 per nm²", "note": "The clean boundary has 0.284 fΩ m² in r²SCAN. In r²SCAN and PBEsol and LAK and PBEsol+SOC this cell or the clean one lacks the second, refined self-consistent run, so their difference is less sure.", "r²SCAN": 53.0, "PBEsol": 53.0, "LAK": 51.0, "PBEsol+SOC": 41.0}, {"member": "S at the Σ11 (113)[1-10] symmetric tilt boundary of Mo (bcc), 3.04 per nm²", "note": "The clean boundary has 0.858 fΩ m² in r²SCAN. From its start at the searched site the grains slid by 0.0 Å, and neighbours' distances changed by up to 0.8 Å. So the boundary has changed its form, and the added resistance includes that. In r²SCAN and PBEsol and LAK this cell or the clean one lacks the second, refined self-consistent run, so their difference is less sure. In the transmission's longer slab r²SCAN leaves a force of 0.17 eV/Å on a relaxed atom.", "r²SCAN": 37.0, "PBEsol": 34.0, "LAK": 41.0}, {"member": "S at the Σ11 (113)[1-10] symmetric tilt boundary of Rh (fcc), 2.78 per nm²", "note": "The clean boundary has 0.194 fΩ m² in r²SCAN. In r²SCAN and PBEsol and LAK this cell or the clean one lacks the second, refined self-consistent run, so their difference is less sure.", "r²SCAN": 62.0, "PBEsol": 57.0, "LAK": 68.0}, {"member": "S at the Σ11 (332)[1-10] symmetric tilt boundary of Mo (bcc), 4.3 per nm²", "note": "The clean boundary has 0.914 fΩ m² in r²SCAN. In r²SCAN and PBEsol and LAK this cell or the clean one lacks the second, refined self-consistent run, so their difference is less sure. In the transmission's longer slab r²SCAN leaves a force of 0.12 eV/Å on a relaxed atom.", "r²SCAN": -3.0, "PBEsol": -4.0, "LAK": -2.0}, {"member": "S at the Σ13 (431)[-111] symmetric tilt boundary of Mo (bcc), 3.95 per nm²", "note": "The clean boundary has 0.811 fΩ m² in r²SCAN. In r²SCAN and PBEsol and LAK this cell or the clean one lacks the second, refined self-consistent run, so their difference is less sure. In the transmission's longer slab r²SCAN leaves a force of 0.12 eV/Å on a relaxed atom.", "r²SCAN": 20.0, "PBEsol": 20.0, "LAK": 20.0}, {"member": "S at the Σ13 (510)[001] symmetric tilt boundary of Mo (bcc), 3.95 per nm²", "note": "The clean boundary has 0.588 fΩ m² in r²SCAN. In r²SCAN and PBEsol and LAK this cell or the clean one lacks the second, refined self-consistent run, so their difference is less sure.", "r²SCAN": 69.0, "PBEsol": 68.0, "LAK": 69.0}, {"member": "S at the Σ17 (530)[001] symmetric tilt boundary of Mo (bcc), 3.46 per nm²", "note": "The clean boundary has 0.861 fΩ m² in r²SCAN. From its start at the searched site the grains slid by 0.7 Å, and neighbours' distances changed by up to 0.7 Å. So the boundary has changed its form, and the added resistance includes that. In r²SCAN and PBEsol and LAK this cell or the clean one lacks the second, refined self-consistent run, so their difference is less sure.", "r²SCAN": 17.0, "PBEsol": 16.0, "LAK": 16.0}, {"member": "S at the Σ19 (116)[1-10] symmetric tilt boundary of Mo (bcc), 3.27 per nm²", "note": "The clean boundary has 0.851 fΩ m² in r²SCAN. From its start at the searched site the grains slid by 0.4 Å, and neighbours' distances changed by up to 0.9 Å. So the boundary has changed its form, and the added resistance includes that. In r²SCAN and PBEsol and LAK this cell or the clean one lacks the second, refined self-consistent run, so their difference is less sure.", "r²SCAN": 39.0, "PBEsol": 39.0, "LAK": 37.0}, {"member": "S at the Σ3 (110) twist boundary of Mo (bcc), 2.37 per nm²", "note": "The clean boundary has 0.76 fΩ m² in r²SCAN. From its start at the searched site the grains slid by 0.4 Å, and neighbours' distances changed by up to 0.5 Å. So the boundary has changed its form, and the added resistance includes that. In r²SCAN and PBEsol and LAK this cell or the clean one lacks the second, refined self-consistent run, so their difference is less sure.", "r²SCAN": 20.0, "PBEsol": 18.0, "LAK": 21.0}, {"member": "S at the Σ3 (111)[1-10] symmetric tilt boundary of Ir (fcc), 3.12 per nm²", "note": "The clean boundary has 0.0979 fΩ m² in r²SCAN. In r²SCAN and PBEsol and LAK and PBEsol+SOC this cell or the clean one lacks the second, refined self-consistent run, so their difference is less sure.", "r²SCAN": 309.0, "PBEsol": 307.0, "LAK": 313.0, "PBEsol+SOC": 219.0}, {"member": "S at the Σ3 (111)[1-10] symmetric tilt boundary of Mo (bcc), 2.91 per nm²", "note": "The clean boundary has 0.787 fΩ m² in r²SCAN. The dilute search set a lower form aside, since the host changed in it or the guest left. In r²SCAN and PBEsol and LAK this cell or the clean one lacks the second, refined self-consistent run, so their difference is less sure.", "r²SCAN": 25.0, "PBEsol": 23.0, "LAK": 28.0}, {"member": "S at the Σ3 (111)[1-10] symmetric tilt boundary of Rh (fcc), 3.2 per nm²", "note": "The clean boundary has 0.0737 fΩ m² in r²SCAN. In r²SCAN and PBEsol and LAK this cell or the clean one lacks the second, refined self-consistent run, so their difference is less sure.", "r²SCAN": 344.0, "PBEsol": 320.0, "LAK": 384.0}, {"member": "S at the Σ3 (111)[1-10] symmetric tilt boundary of W (bcc), 2.87 per nm²", "note": "The clean boundary has 1.47 fΩ m² in r²SCAN. The methods differ by more than twofold on what the guest adds, so its size is unsettled. In r²SCAN and PBEsol and LAK and PBEsol+SOC this cell or the clean one lacks the second, refined self-consistent run, so their difference is less sure.", "r²SCAN": -10.0, "PBEsol": -10.0, "LAK": -12.0, "PBEsol+SOC": -1.0}, {"member": "S at the Σ3 (112)[1-10] symmetric tilt boundary of Ir (fcc), 2.76 per nm²", "note": "The clean boundary has 0.575 fΩ m² in r²SCAN. In r²SCAN and PBEsol and LAK and PBEsol+SOC this cell or the clean one lacks the second, refined self-consistent run, so their difference is less sure.", "r²SCAN": 21.0, "PBEsol": 20.0, "LAK": 21.0, "PBEsol+SOC": 19.0}, {"member": "S at the Σ3 (112)[1-10] symmetric tilt boundary of Mo (bcc), 2.74 per nm²", "note": "The clean boundary has 0.66 fΩ m² in r²SCAN. In r²SCAN and PBEsol and LAK this cell or the clean one lacks the second, refined self-consistent run, so their difference is less sure. In the transmission's longer slab r²SCAN leaves a force of 0.12 eV/Å on a relaxed atom.", "r²SCAN": 37.0, "PBEsol": 33.0, "LAK": 42.0}, {"member": "S at the Σ3 (112)[1-10] symmetric tilt boundary of Rh (fcc), 2.83 per nm²", "note": "The clean boundary has 0.368 fΩ m² in r²SCAN. The methods differ by more than twofold on what the guest adds, so its size is unsettled. In r²SCAN and PBEsol and LAK this cell or the clean one lacks the second, refined self-consistent run, so their difference is less sure.", "r²SCAN": 0.0, "PBEsol": -3.0, "LAK": 4.0}, {"member": "S at the Σ3 (112)[1-10] symmetric tilt boundary of W (bcc), 2.71 per nm²", "note": "The clean boundary has 0.996 fΩ m² in r²SCAN. In r²SCAN and PBEsol and LAK and PBEsol+SOC this cell or the clean one lacks the second, refined self-consistent run, so their difference is less sure. In the transmission's longer slab r²SCAN leaves a force of 0.10 eV/Å on a relaxed atom.", "r²SCAN": 33.0, "PBEsol": 28.0, "LAK": 33.0, "PBEsol+SOC": 24.0}, {"member": "S at the Σ5 (001) twist boundary of Ir (fcc), 2.71 per nm²", "note": "The clean boundary has 0.604 fΩ m² in r²SCAN. From its start at the searched site the grains slid by 0.4 Å, and neighbours' distances changed by up to 0.3 Å. So the boundary has changed its form, and the added resistance includes that. In r²SCAN and PBEsol and LAK and PBEsol+SOC this cell or the clean one lacks the second, refined self-consistent run, so their difference is less sure.", "r²SCAN": 32.0, "PBEsol": 29.0, "LAK": 35.0, "PBEsol+SOC": 30.0}, {"member": "S at the Σ5 (001) twist boundary of Mo (bcc), 2.01 per nm²", "note": "The clean boundary has 1.12 fΩ m² in r²SCAN. In r²SCAN and PBEsol and LAK this cell or the clean one lacks the second, refined self-consistent run, so their difference is less sure. In the transmission's longer slab r²SCAN leaves a force of 0.12 eV/Å on a relaxed atom.", "r²SCAN": 25.0, "PBEsol": 23.0, "LAK": 25.0}, {"member": "S at the Σ5 (001) twist boundary of Rh (fcc), 2.77 per nm²", "note": "The clean boundary has 0.398 fΩ m² in r²SCAN. From its start at the searched site the grains slid by 0.4 Å, and neighbours' distances changed by up to 0.3 Å. So the boundary has changed its form, and the added resistance includes that. In r²SCAN and PBEsol and LAK this cell or the clean one lacks the second, refined self-consistent run, so their difference is less sure.", "r²SCAN": 40.0, "PBEsol": 35.0, "LAK": 45.0}, {"member": "S at the Σ5 (210)[001] symmetric tilt boundary of Ir (fcc), 3.03 per nm²", "note": "The clean boundary has 0.456 fΩ m² in r²SCAN. From its start at the searched site the grains slid by 0.4 Å, and neighbours' distances changed by up to 0.6 Å. So the boundary has changed its form, and the added resistance includes that. In r²SCAN and PBEsol and LAK and PBEsol+SOC this cell or the clean one lacks the second, refined self-consistent run, so their difference is less sure.", "r²SCAN": 76.0, "PBEsol": 72.0, "LAK": 76.0, "PBEsol+SOC": 63.0}, {"member": "S at the Σ5 (210)[001] symmetric tilt boundary of Mo (bcc), 1.13 per nm²", "note": "The clean boundary has 0.946 fΩ m² in r²SCAN. In r²SCAN and PBEsol and LAK this cell or the clean one lacks the second, refined self-consistent run, so their difference is less sure.", "r²SCAN": 2.0, "PBEsol": 0.0, "LAK": 4.0}, {"member": "S at the Σ5 (210)[001] symmetric tilt boundary of Rh (fcc), 3.1 per nm²", "note": "The clean boundary has 0.309 fΩ m² in r²SCAN. From its start at the searched site the grains slid by 0.1 Å, and neighbours' distances changed by up to 0.6 Å. So the boundary has changed its form, and the added resistance includes that. In r²SCAN and PBEsol and LAK this cell or the clean one lacks the second, refined self-consistent run, so their difference is less sure. In the transmission's longer slab r²SCAN leaves a force of 0.11 eV/Å on a relaxed atom.", "r²SCAN": 43.0, "PBEsol": 41.0, "LAK": 44.0}, {"member": "S at the Σ5 (210)[001] symmetric tilt boundary of W (bcc), 1.11 per nm²", "note": "The clean boundary has 1.41 fΩ m² in r²SCAN. In r²SCAN and PBEsol and LAK and PBEsol+SOC this cell or the clean one lacks the second, refined self-consistent run, so their difference is less sure. In the transmission's longer slab r²SCAN leaves a force of 0.14 eV/Å on a relaxed atom.", "r²SCAN": 0.0, "PBEsol": -2.0, "LAK": 4.0, "PBEsol+SOC": 1.0}, {"member": "S at the Σ5 (310)[001] symmetric tilt boundary of Ir (fcc), 1.07 per nm²", "note": "The clean boundary has 0.789 fΩ m² in r²SCAN. In r²SCAN and PBEsol and LAK and PBEsol+SOC this cell or the clean one lacks the second, refined self-consistent run, so their difference is less sure. In the transmission's longer slab r²SCAN leaves a force of 0.11 eV/Å on a relaxed atom.", "r²SCAN": -2.0, "PBEsol": -3.0, "LAK": -1.0, "PBEsol+SOC": -5.0}, {"member": "S at the Σ5 (310)[001] symmetric tilt boundary of Mo (bcc), 3.19 per nm²", "note": "The clean boundary has 0.668 fΩ m² in r²SCAN. From its start at the searched site the grains slid by 0.7 Å, and neighbours' distances changed by up to 0.4 Å. So the boundary has changed its form, and the added resistance includes that. In r²SCAN and PBEsol and LAK this cell or the clean one lacks the second, refined self-consistent run, so their difference is less sure.", "r²SCAN": 37.0, "PBEsol": 37.0, "LAK": 39.0}, {"member": "S at the Σ5 (310)[001] symmetric tilt boundary of Rh (fcc), 4.38 per nm²", "note": "The clean boundary has 0.525 fΩ m² in r²SCAN. From its start at the searched site the grains slid by 0.4 Å, and neighbours' distances changed by up to 0.4 Å. So the boundary has changed its form, and the added resistance includes that. In r²SCAN and PBEsol and LAK this cell or the clean one lacks the second, refined self-consistent run, so their difference is less sure. In the transmission's longer slab r²SCAN leaves a force of 0.10 eV/Å on a relaxed atom.", "r²SCAN": 23.0, "PBEsol": 18.0, "LAK": 29.0}, {"member": "S at the Σ5 (310)[001] symmetric tilt boundary of W (bcc), 3.15 per nm²", "note": "The clean boundary has 1.13 fΩ m² in r²SCAN. From its start at the searched site the grains slid by 0.6 Å, and neighbours' distances changed by up to 0.2 Å. So the boundary has changed its form, and the added resistance includes that. The methods differ by more than twofold on what the guest adds, so its size is unsettled. In r²SCAN and PBEsol and LAK and PBEsol+SOC this cell or the clean one lacks the second, refined self-consistent run, so their difference is less sure.", "r²SCAN": 14.0, "PBEsol": 18.0, "LAK": 8.0, "PBEsol+SOC": 15.0}, {"member": "S at the Σ7 (0001) twist boundary of Ru (hcp), 2.26 per nm²", "note": "The clean boundary has 0.627 fΩ m² in r²SCAN. From its start at the searched site the grains slid by 0.2 Å, and neighbours' distances changed by up to 1.2 Å. So the boundary has changed its form, and the added resistance includes that. In r²SCAN and PBEsol and LAK this cell or the clean one lacks the second, refined self-consistent run, so their difference is less sure.", "r²SCAN": 4.0, "PBEsol": 4.0, "LAK": 4.0}, {"member": "S at the Σ7 (21-30)[0001] symmetric tilt boundary of Ru (hcp), 3.28 per nm²", "note": "The clean boundary has 0.576 fΩ m² in r²SCAN. From its start at the searched site the grains slid by 0.4 Å, and neighbours' distances changed by up to 0.6 Å. So the boundary has changed its form, and the added resistance includes that. In r²SCAN and PBEsol and LAK this cell or the clean one lacks the second, refined self-consistent run, so their difference is less sure.", "r²SCAN": 39.0, "PBEsol": 39.0, "LAK": 39.0}, {"member": "S at the Σ7 (321)[-111] symmetric tilt boundary of Ir (fcc), 3.62 per nm²", "note": "The clean boundary has 0.755 fΩ m² in r²SCAN. From its start at the searched site the grains slid by 0.5 Å, and neighbours' distances changed by up to 0.4 Å. So the boundary has changed its form, and the added resistance includes that. In r²SCAN and PBEsol and LAK and PBEsol+SOC this cell or the clean one lacks the second, refined self-consistent run, so their difference is less sure.", "r²SCAN": 2.0, "PBEsol": 2.0, "LAK": 0.0, "PBEsol+SOC": 4.0}, {"member": "S at the Σ7 (321)[-111] symmetric tilt boundary of Mo (bcc), 2.69 per nm²", "note": "The clean boundary has 0.767 fΩ m² in r²SCAN. In r²SCAN and PBEsol and LAK this cell or the clean one lacks the second, refined self-consistent run, so their difference is less sure. In the transmission's longer slab r²SCAN leaves a force of 0.12 eV/Å on a relaxed atom.", "r²SCAN": 34.0, "PBEsol": 32.0, "LAK": 36.0}, {"member": "S at the Σ7 (321)[-111] symmetric tilt boundary of Rh (fcc), 3.7 per nm²", "note": "The clean boundary has 0.503 fΩ m² in r²SCAN. From its start at the searched site the grains slid by 0.5 Å, and neighbours' distances changed by up to 0.2 Å. So the boundary has changed its form, and the added resistance includes that. In r²SCAN and PBEsol and LAK this cell or the clean one lacks the second, refined self-consistent run, so their difference is less sure.", "r²SCAN": 9.0, "PBEsol": 9.0, "LAK": 11.0}, {"member": "S at the Σ9 (114)[1-10] symmetric tilt boundary of Ir (fcc), 3.19 per nm²", "note": "The clean boundary has 0.55 fΩ m² in r²SCAN. Few or none of the search's random starts led straight to this form, so a lower one may well exist. From its start at the searched site the grains slid by 0.3 Å, and neighbours' distances changed by up to 0.8 Å. So the boundary has changed its form, and the added resistance includes that. In r²SCAN and PBEsol and LAK and PBEsol+SOC this cell or the clean one lacks the second, refined self-consistent run, so their difference is less sure.", "r²SCAN": 25.0, "PBEsol": 24.0, "LAK": 27.0, "PBEsol+SOC": 23.0}, {"member": "S at the Σ9 (114)[1-10] symmetric tilt boundary of Mo (bcc), 2.37 per nm²", "note": "The clean boundary has 0.891 fΩ m² in r²SCAN. In r²SCAN and PBEsol and LAK this cell or the clean one lacks the second, refined self-consistent run, so their difference is less sure.", "r²SCAN": 15.0, "PBEsol": 16.0, "LAK": 15.0}, {"member": "S at the Σ9 (114)[1-10] symmetric tilt boundary of Rh (fcc), 3.26 per nm²", "note": "The clean boundary has 0.41 fΩ m² in r²SCAN. From its start at the searched site the grains slid by 0.4 Å, and neighbours' distances changed by up to 0.4 Å. So the boundary has changed its form, and the added resistance includes that. In r²SCAN and PBEsol and LAK this cell or the clean one lacks the second, refined self-consistent run, so their difference is less sure.", "r²SCAN": 32.0, "PBEsol": 30.0, "LAK": 35.0}, {"member": "S at the Σ9 (114)[1-10] symmetric tilt boundary of W (bcc), 2.35 per nm²", "note": "The clean boundary has 1.32 fΩ m² in r²SCAN. In r²SCAN and PBEsol and LAK and PBEsol+SOC this cell or the clean one lacks the second, refined self-consistent run, so their difference is less sure. In the transmission's longer slab r²SCAN leaves a force of 0.10 eV/Å on a relaxed atom.", "r²SCAN": 21.0, "PBEsol": 19.0, "LAK": 20.0, "PBEsol+SOC": 13.0}, {"member": "S at the Σ9 (221)[1-10] symmetric tilt boundary of Ir (fcc), 2.25 per nm²", "note": "The clean boundary has 0.634 fΩ m² in r²SCAN. In r²SCAN and PBEsol and LAK and PBEsol+SOC this cell or the clean one lacks the second, refined self-consistent run, so their difference is less sure.", "r²SCAN": 10.0, "PBEsol": 11.0, "LAK": 10.0, "PBEsol+SOC": 9.0}, {"member": "S at the Σ9 (221)[1-10] symmetric tilt boundary of Mo (bcc), 3.36 per nm²", "note": "The clean boundary has 0.894 fΩ m² in r²SCAN. In r²SCAN and PBEsol and LAK this cell or the clean one lacks the second, refined self-consistent run, so their difference is less sure.", "r²SCAN": 23.0, "PBEsol": 22.0, "LAK": 25.0}, {"member": "S at the Σ9 (221)[1-10] symmetric tilt boundary of Rh (fcc), 2.31 per nm²", "note": "The clean boundary has 0.404 fΩ m² in r²SCAN. In r²SCAN and PBEsol and LAK this cell or the clean one lacks the second, refined self-consistent run, so their difference is less sure.", "r²SCAN": 21.0, "PBEsol": 21.0, "LAK": 22.0}, {"member": "S in place of Al at the (101)[010] symmetric tilt boundary of CuAl2 (θ phase), 4.34 per nm²", "note": "The clean boundary has 0.669 fΩ m² in r²SCAN. In r²SCAN and PBEsol and LAK this cell or the clean one lacks the second, refined self-consistent run, so their difference is less sure.", "r²SCAN": 114.0, "PBEsol": 104.0, "LAK": 121.0}, {"member": "S in place of Al at the (112)[1-10] symmetric tilt boundary of CuAl2 (θ phase), 1.21 per nm²", "note": "The clean boundary has 0.588 fΩ m² in r²SCAN. Its disturbed atoms lie in separate layers, or spread over more than 9 Å, so it may include a fault beside the named boundary, and its values are those of the whole. Few or none of the search's random starts led straight to this form, so a lower one may well exist. In r²SCAN and PBEsol and LAK this cell or the clean one lacks the second, refined self-consistent run, so their difference is less sure.", "r²SCAN": 29.0, "PBEsol": 30.0, "LAK": 29.0}, {"member": "S in place of Al at the (211) twin boundary of CuAl2 (θ phase), 2.71 per nm²", "note": "The clean boundary has 0.914 fΩ m² in r²SCAN. Its disturbed atoms lie in separate layers, or spread over more than 9 Å, so it may include a fault beside the named boundary, and its values are those of the whole. In r²SCAN and PBEsol and LAK this cell or the clean one lacks the second, refined self-consistent run, so their difference is less sure.", "r²SCAN": 32.0, "PBEsol": 31.0, "LAK": 32.0}, {"member": "S in place of Al at the Σ11 (113)[1-10] symmetric tilt boundary of Al3Sc (L12), 1.81 per nm²", "note": "The clean boundary has 1.74 fΩ m² in r²SCAN. In r²SCAN and PBEsol and LAK this cell or the clean one lacks the second, refined self-consistent run, so their difference is less sure.", "r²SCAN": 3.0, "PBEsol": 1.0, "LAK": 4.0}, {"member": "S in place of Al at the Σ3 (111)[1-10] symmetric tilt boundary of NiAl (CsCl type), 3.52 per nm²", "note": "The clean boundary has 0.7 fΩ m² in r²SCAN. In r²SCAN and PBEsol and LAK this cell or the clean one lacks the second, refined self-consistent run, so their difference is less sure.", "r²SCAN": 65.0, "PBEsol": 64.0, "LAK": 65.0}, {"member": "S in place of Al at the Σ3 (111)[1-10] symmetric tilt boundary of RuAl (CsCl type), 3.24 per nm²", "note": "The clean boundary has 1.5 fΩ m² in r²SCAN. The methods differ by more than twofold on what the guest adds, so its size is unsettled. In r²SCAN and PBEsol and LAK this cell or the clean one lacks the second, refined self-consistent run, so their difference is less sure.", "r²SCAN": 11.0, "PBEsol": 7.0, "LAK": 13.0}, {"member": "S in place of Al at the Σ3 (112)[1-10] symmetric tilt boundary of Al3Sc (L12), 1.22 per nm²", "note": "The clean boundary has 1.78 fΩ m² in r²SCAN. In r²SCAN and PBEsol and LAK this cell or the clean one lacks the second, refined self-consistent run, so their difference is less sure. In the transmission's longer slab r²SCAN leaves a force of 0.10 eV/Å on a relaxed atom.", "r²SCAN": 1.0, "PBEsol": 1.0, "LAK": 2.0}, {"member": "S in place of Al at the Σ3 (112)[1-10] symmetric tilt boundary of NiAl (CsCl type), 2.49 per nm²", "note": "The clean boundary has 0.291 fΩ m² in r²SCAN. In r²SCAN and PBEsol and LAK this cell or the clean one lacks the second, refined self-consistent run, so their difference is less sure.", "r²SCAN": 127.0, "PBEsol": 127.0, "LAK": 123.0}, {"member": "S in place of Al at the Σ3 (112)[1-10] symmetric tilt boundary of RuAl (CsCl type), 2.29 per nm²", "note": "The clean boundary has 0.655 fΩ m² in r²SCAN. In r²SCAN and PBEsol and LAK this cell or the clean one lacks the second, refined self-consistent run, so their difference is less sure.", "r²SCAN": 23.0, "PBEsol": 24.0, "LAK": 22.0}, {"member": "S in place of Al at the Σ5 (210)[001] symmetric tilt boundary of Al3Sc (L12), 2.68 per nm²", "note": "The clean boundary has 1.54 fΩ m² in r²SCAN. From its start at the searched site the grains slid by 0.4 Å, and neighbours' distances changed by up to 0.3 Å. So the boundary has changed its form, and the added resistance includes that. In r²SCAN and PBEsol and LAK this cell or the clean one lacks the second, refined self-consistent run, so their difference is less sure.", "r²SCAN": 34.0, "PBEsol": 33.0, "LAK": 35.0}, {"member": "S in place of Al at the Σ5 (210)[001] symmetric tilt boundary of NiAl (CsCl type), 2.73 per nm²", "note": "The clean boundary has 0.817 fΩ m² in r²SCAN. In r²SCAN and PBEsol and LAK this cell or the clean one lacks the second, refined self-consistent run, so their difference is less sure.", "r²SCAN": 5.0, "PBEsol": 5.0, "LAK": 4.0}, {"member": "S in place of Al at the Σ5 (210)[001] symmetric tilt boundary of RuAl (CsCl type), 2.51 per nm²", "note": "The clean boundary has 1.81 fΩ m² in r²SCAN. In r²SCAN and PBEsol and LAK this cell or the clean one lacks the second, refined self-consistent run, so their difference is less sure. In the transmission's longer slab r²SCAN leaves a force of 0.16 eV/Å on a relaxed atom.", "r²SCAN": 39.0, "PBEsol": 39.0, "LAK": 40.0}, {"member": "S in place of Al at the Σ5 (310)[001] symmetric tilt boundary of Al3Sc (L12), 1.89 per nm²", "note": "The clean boundary has 1.79 fΩ m² in r²SCAN. In r²SCAN and PBEsol and LAK this cell or the clean one lacks the second, refined self-consistent run, so their difference is less sure.", "r²SCAN": 27.0, "PBEsol": 27.0, "LAK": 27.0}, {"member": "S in place of Al at the Σ5 (310)[001] symmetric tilt boundary of CuAl2 (θ phase), 2.2 per nm²", "note": "The clean boundary has 0.502 fΩ m² in r²SCAN. Its disturbed atoms lie in separate layers, or spread over more than 9 Å, so it may include a fault beside the named boundary, and its values are those of the whole. In r²SCAN and PBEsol and LAK this cell or the clean one lacks the second, refined self-consistent run, so their difference is less sure.", "r²SCAN": 67.0, "PBEsol": 75.0, "LAK": 68.0}, {"member": "S in place of Al at the Σ5 (310)[001] symmetric tilt boundary of NiAl (CsCl type), 3.86 per nm²", "note": "The clean boundary has 0.575 fΩ m² in r²SCAN. From its start at the searched site the grains slid by 0.5 Å, and neighbours' distances changed by up to 0.4 Å. So the boundary has changed its form, and the added resistance includes that. In r²SCAN and PBEsol and LAK this cell or the clean one lacks the second, refined self-consistent run, so their difference is less sure.", "r²SCAN": 170.0, "PBEsol": 163.0, "LAK": 175.0}, {"member": "S in place of Al at the Σ5 (310)[001] symmetric tilt boundary of RuAl (CsCl type), 3.55 per nm²", "note": "The clean boundary has 2.39 fΩ m² in r²SCAN. In r²SCAN and PBEsol and LAK this cell or the clean one lacks the second, refined self-consistent run, so their difference is less sure. In the transmission's longer slab r²SCAN leaves a force of 0.11 eV/Å on a relaxed atom.", "r²SCAN": 5.0, "PBEsol": 4.0, "LAK": 6.0}, {"member": "S in place of Al at the Σ7 (321)[-111] symmetric tilt boundary of NiAl (CsCl type), 3.26 per nm²", "note": "The clean boundary has 0.739 fΩ m² in r²SCAN. From its start at the searched site the grains slid by 0.2 Å, and neighbours' distances changed by up to 0.7 Å. So the boundary has changed its form, and the added resistance includes that. In r²SCAN and PBEsol and LAK this cell or the clean one lacks the second, refined self-consistent run, so their difference is less sure.", "r²SCAN": 2.0, "PBEsol": 3.0, "LAK": -2.0}, {"member": "S in place of Al at the Σ7 (321)[-111] symmetric tilt boundary of RuAl (CsCl type), 3.0 per nm²", "note": "The clean boundary has 1.12 fΩ m² in r²SCAN. In r²SCAN and PBEsol and LAK this cell or the clean one lacks the second, refined self-consistent run, so their difference is less sure.", "r²SCAN": -5.0, "PBEsol": -2.0, "LAK": -8.0}, {"member": "S in place of Al at the Σ9 (221)[1-10] symmetric tilt boundary of NiAl (CsCl type), 4.06 per nm²", "note": "The clean boundary has 1.11 fΩ m² in r²SCAN. Few or none of the search's random starts led straight to this form, so a lower one may well exist. From its start at the searched site the grains slid by 0.5 Å, and neighbours' distances changed by up to 0.3 Å. So the boundary has changed its form, and the added resistance includes that. In r²SCAN and PBEsol and LAK this cell or the clean one lacks the second, refined self-consistent run, so their difference is less sure.", "r²SCAN": 14.0, "PBEsol": 13.0, "LAK": 12.0}, {"member": "S in place of Al at the Σ9 (221)[1-10] symmetric tilt boundary of RuAl (CsCl type), 3.75 per nm²", "note": "The clean boundary has 0.85 fΩ m² in r²SCAN. From its start at the searched site the grains slid by 0.0 Å, and neighbours' distances changed by up to 0.6 Å. So the boundary has changed its form, and the added resistance includes that. In r²SCAN and PBEsol and LAK this cell or the clean one lacks the second, refined self-consistent run, so their difference is less sure.", "r²SCAN": 45.0, "PBEsol": 45.0, "LAK": 41.0}, {"member": "S in place of Co at the Σ11 (113)[1-10] symmetric tilt boundary of CoSi2 (fluorite), 2.13 per nm²", "note": "The clean boundary has 1.99 fΩ m² in r²SCAN. In r²SCAN and PBEsol and LAK this cell or the clean one lacks the second, refined self-consistent run, so their difference is less sure.", "r²SCAN": 33.0, "PBEsol": 34.0, "LAK": 33.0}, {"member": "S in place of Co at the Σ3 (112)[1-10] symmetric tilt boundary of CoSi2 (fluorite), 2.89 per nm²", "note": "The clean boundary has 1.71 fΩ m² in r²SCAN. In r²SCAN and PBEsol and LAK this cell or the clean one lacks the second, refined self-consistent run, so their difference is less sure.", "r²SCAN": 52.0, "PBEsol": 48.0, "LAK": 54.0}, {"member": "S in place of Co at the Σ5 (310)[001] symmetric tilt boundary of CoSi2 (fluorite), 1.12 per nm²", "note": "The clean boundary has 2.35 fΩ m² in r²SCAN. Few or none of the search's random starts led straight to this form, so a lower one may well exist. The dilute search set a lower form aside, since the host changed in it or the guest left. In r²SCAN and PBEsol and LAK this cell or the clean one lacks the second, refined self-consistent run, so their difference is less sure.", "r²SCAN": -6.0, "PBEsol": -6.0, "LAK": -7.0}, {"member": "S in place of Co at the Σ9 (221)[1-10] symmetric tilt boundary of CoSi2 (fluorite), 2.36 per nm²", "note": "The clean boundary has 1.98 fΩ m² in r²SCAN. In r²SCAN the guest hardly binds to this boundary, if at all, so it wouldn't gather there. Its site lies 0.1 Å from the plane. From its start at the searched site the grains slid by 0.2 Å, and neighbours' distances changed by up to 1.0 Å. So the boundary has changed its form, and the added resistance includes that. In r²SCAN and PBEsol and LAK this cell or the clean one lacks the second, refined self-consistent run, so their difference is less sure.", "r²SCAN": 45.0, "PBEsol": 45.0, "LAK": 43.0}, {"member": "S in place of Cu at the (101)[010] symmetric tilt boundary of CuAl2 (θ phase), 4.34 per nm²", "note": "The clean boundary has 0.669 fΩ m² in r²SCAN. From its start at the searched site the grains slid by 1.5 Å, and neighbours' distances changed by up to 1.7 Å. So the boundary has changed its form, and the added resistance includes that. In r²SCAN and PBEsol and LAK this cell or the clean one lacks the second, refined self-consistent run, so their difference is less sure.", "r²SCAN": 142.0, "PBEsol": 123.0, "LAK": 153.0}, {"member": "S in place of Cu at the (112)[1-10] symmetric tilt boundary of CuAl2 (θ phase), 1.21 per nm²", "note": "The clean boundary has 0.588 fΩ m² in r²SCAN. Its disturbed atoms lie in separate layers, or spread over more than 9 Å, so it may include a fault beside the named boundary, and its values are those of the whole. Few or none of the search's random starts led straight to this form, so a lower one may well exist. In r²SCAN and PBEsol and LAK this cell or the clean one lacks the second, refined self-consistent run, so their difference is less sure.", "r²SCAN": 38.0, "PBEsol": 40.0, "LAK": 38.0}, {"member": "S in place of Cu at the (211) twin boundary of CuAl2 (θ phase), 2.71 per nm²", "note": "The clean boundary has 0.914 fΩ m² in r²SCAN. Its disturbed atoms lie in separate layers, or spread over more than 9 Å, so it may include a fault beside the named boundary, and its values are those of the whole. From its start at the searched site the grains slid by 0.3 Å, and neighbours' distances changed by up to 1.4 Å. So the boundary has changed its form, and the added resistance includes that. In r²SCAN and PBEsol and LAK this cell or the clean one lacks the second, refined self-consistent run, so their difference is less sure.", "r²SCAN": 38.0, "PBEsol": 34.0, "LAK": 39.0}, {"member": "S in place of Cu at the Σ5 (310)[001] symmetric tilt boundary of CuAl2 (θ phase), 2.2 per nm²", "note": "The clean boundary has 0.502 fΩ m² in r²SCAN. Its disturbed atoms lie in separate layers, or spread over more than 9 Å, so it may include a fault beside the named boundary, and its values are those of the whole. From its start at the searched site the grains slid by 0.4 Å, and neighbours' distances changed by up to 0.4 Å. So the boundary has changed its form, and the added resistance includes that. In r²SCAN and PBEsol and LAK this cell or the clean one lacks the second, refined self-consistent run, so their difference is less sure.", "r²SCAN": 64.0, "PBEsol": 73.0, "LAK": 63.0}, {"member": "S in place of Mo at the (112)[1-10] symmetric tilt boundary of MoSi2 (C11b), 2.44 per nm²", "note": "The clean boundary has 14.8 fΩ m² in r²SCAN. The methods differ by more than twofold on what the guest adds, so its size is unsettled. In r²SCAN and PBEsol and LAK this cell or the clean one lacks the second, refined self-consistent run, so their difference is less sure. That matters more in this crystal. In the transmission's longer slab r²SCAN leaves a force of 0.11 eV/Å on a relaxed atom. In r²SCAN, PBEsol and LAK: a crystal has few channels. ", "r²SCAN": -3.0, "PBEsol": -12.0, "LAK": 0.0}, {"member": "S in place of Ni at the (011) twin boundary of NiSi (MnP type), 3.01 per nm²", "note": "The clean boundary has 1.84 fΩ m² in r²SCAN. From its start at the searched site the grains slid by 0.1 Å, and neighbours' distances changed by up to 1.0 Å. So the boundary has changed its form, and the added resistance includes that. In r²SCAN and PBEsol and LAK this cell or the clean one lacks the second, refined self-consistent run, so their difference is less sure.", "r²SCAN": 41.0, "PBEsol": 40.0, "LAK": 41.0}, {"member": "S in place of Ni at the (101) twin boundary of NiSi (MnP type), 0.99 per nm²", "note": "The clean boundary has 1.67 fΩ m² in r²SCAN. Few or none of the search's random starts led straight to this form, so a lower one may well exist. In r²SCAN and PBEsol and LAK this cell or the clean one lacks the second, refined self-consistent run, so their difference is less sure.", "r²SCAN": -5.0, "PBEsol": -4.0, "LAK": -7.0}, {"member": "S in place of Ni at the (110) twin boundary of NiSi (MnP type), 2.94 per nm²", "note": "The clean boundary has 1.17 fΩ m² in r²SCAN. In r²SCAN and PBEsol and LAK this cell or the clean one lacks the second, refined self-consistent run, so their difference is less sure.", "r²SCAN": 61.0, "PBEsol": 56.0, "LAK": 65.0}, {"member": "S in place of Ni at the (111) twin boundary of NiSi (MnP type), 2.63 per nm²", "note": "The clean boundary has 1.55 fΩ m² in r²SCAN. In r²SCAN and PBEsol and LAK this cell or the clean one lacks the second, refined self-consistent run, so their difference is less sure.", "r²SCAN": 16.0, "PBEsol": 19.0, "LAK": 13.0}, {"member": "S in place of Ni at the Σ3 (111)[1-10] symmetric tilt boundary of NiAl (CsCl type), 3.52 per nm²", "note": "The clean boundary has 0.7 fΩ m² in r²SCAN. From its start at the searched site the grains slid by 0.4 Å, and neighbours' distances changed by up to 0.5 Å. So the boundary has changed its form, and the added resistance includes that. In r²SCAN and PBEsol and LAK this cell or the clean one lacks the second, refined self-consistent run, so their difference is less sure.", "r²SCAN": 100.0, "PBEsol": 89.0, "LAK": 108.0}, {"member": "S in place of Ni at the Σ3 (112)[1-10] symmetric tilt boundary of NiAl (CsCl type), 2.49 per nm²", "note": "The clean boundary has 0.291 fΩ m² in r²SCAN. In r²SCAN and PBEsol and LAK this cell or the clean one lacks the second, refined self-consistent run, so their difference is less sure.", "r²SCAN": 178.0, "PBEsol": 177.0, "LAK": 174.0}, {"member": "S in place of Ni at the Σ5 (210)[001] symmetric tilt boundary of NiAl (CsCl type), 2.73 per nm²", "note": "The clean boundary has 0.817 fΩ m² in r²SCAN. From its start at the searched site the grains slid by 0.7 Å, and neighbours' distances changed by up to 0.7 Å. So the boundary has changed its form, and the added resistance includes that. In r²SCAN and PBEsol and LAK this cell or the clean one lacks the second, refined self-consistent run, so their difference is less sure.", "r²SCAN": 46.0, "PBEsol": 44.0, "LAK": 47.0}, {"member": "S in place of Ni at the Σ5 (310)[001] symmetric tilt boundary of NiAl (CsCl type), 3.86 per nm²", "note": "The clean boundary has 0.575 fΩ m² in r²SCAN. In r²SCAN and PBEsol and LAK this cell or the clean one lacks the second, refined self-consistent run, so their difference is less sure.", "r²SCAN": 130.0, "PBEsol": 125.0, "LAK": 131.0}, {"member": "S in place of Ni at the Σ7 (321)[-111] symmetric tilt boundary of NiAl (CsCl type), 3.26 per nm²", "note": "The clean boundary has 0.739 fΩ m² in r²SCAN. From its start at the searched site the grains slid by 0.6 Å, and neighbours' distances changed by up to 0.9 Å. So the boundary has changed its form, and the added resistance includes that. In r²SCAN and PBEsol and LAK this cell or the clean one lacks the second, refined self-consistent run, so their difference is less sure.", "r²SCAN": 100.0, "PBEsol": 93.0, "LAK": 97.0}, {"member": "S in place of Ni at the Σ9 (221)[1-10] symmetric tilt boundary of NiAl (CsCl type), 4.06 per nm²", "note": "The clean boundary has 1.11 fΩ m² in r²SCAN. Few or none of the search's random starts led straight to this form, so a lower one may well exist. From its start at the searched site the grains slid by 0.8 Å, and neighbours' distances changed by up to 1.1 Å. So the boundary has changed its form, and the added resistance includes that. In r²SCAN and PBEsol and LAK this cell or the clean one lacks the second, refined self-consistent run, so their difference is less sure.", "r²SCAN": 38.0, "PBEsol": 35.0, "LAK": 39.0}, {"member": "S in place of Ru at the Σ3 (111)[1-10] symmetric tilt boundary of RuAl (CsCl type), 3.24 per nm²", "note": "The clean boundary has 1.5 fΩ m² in r²SCAN. In r²SCAN and PBEsol and LAK this cell or the clean one lacks the second, refined self-consistent run, so their difference is less sure.", "r²SCAN": 46.0, "PBEsol": 35.0, "LAK": 55.0}, {"member": "S in place of Ru at the Σ3 (112)[1-10] symmetric tilt boundary of RuAl (CsCl type), 2.29 per nm²", "note": "The clean boundary has 0.655 fΩ m² in r²SCAN. In r²SCAN and PBEsol and LAK this cell or the clean one lacks the second, refined self-consistent run, so their difference is less sure.", "r²SCAN": 90.0, "PBEsol": 89.0, "LAK": 89.0}, {"member": "S in place of Ru at the Σ5 (210)[001] symmetric tilt boundary of RuAl (CsCl type), 2.51 per nm²", "note": "The clean boundary has 1.81 fΩ m² in r²SCAN. In r²SCAN and PBEsol and LAK this cell or the clean one lacks the second, refined self-consistent run, so their difference is less sure. In the transmission's longer slab r²SCAN leaves a force of 0.16 eV/Å on a relaxed atom.", "r²SCAN": 8.0, "PBEsol": 8.0, "LAK": 8.0}, {"member": "S in place of Ru at the Σ5 (310)[001] symmetric tilt boundary of RuAl (CsCl type), 3.55 per nm²", "note": "The clean boundary has 2.39 fΩ m² in r²SCAN. From its start at the searched site the grains slid by 0.8 Å, and neighbours' distances changed by up to 0.5 Å. So the boundary has changed its form, and the added resistance includes that. In r²SCAN and PBEsol and LAK this cell or the clean one lacks the second, refined self-consistent run, so their difference is less sure. In the transmission's longer slab r²SCAN leaves a force of 0.11 eV/Å on a relaxed atom.", "r²SCAN": 2.0, "PBEsol": 4.0, "LAK": 1.0}, {"member": "S in place of Ru at the Σ7 (321)[-111] symmetric tilt boundary of RuAl (CsCl type), 3.0 per nm²", "note": "The clean boundary has 1.12 fΩ m² in r²SCAN. In r²SCAN and PBEsol and LAK this cell or the clean one lacks the second, refined self-consistent run, so their difference is less sure.", "r²SCAN": 56.0, "PBEsol": 53.0, "LAK": 55.0}, {"member": "S in place of Ru at the Σ9 (221)[1-10] symmetric tilt boundary of RuAl (CsCl type), 3.75 per nm²", "note": "The clean boundary has 0.85 fΩ m² in r²SCAN. From its start at the searched site the grains slid by 0.8 Å, and neighbours' distances changed by up to 0.7 Å. So the boundary has changed its form, and the added resistance includes that. In r²SCAN and PBEsol and LAK this cell or the clean one lacks the second, refined self-consistent run, so their difference is less sure.", "r²SCAN": 103.0, "PBEsol": 98.0, "LAK": 108.0}, {"member": "S in place of Sc at the Σ11 (113)[1-10] symmetric tilt boundary of Al3Sc (L12), 1.81 per nm²", "note": "The clean boundary has 1.74 fΩ m² in r²SCAN. In r²SCAN and PBEsol and LAK this cell or the clean one lacks the second, refined self-consistent run, so their difference is less sure.", "r²SCAN": 12.0, "PBEsol": 10.0, "LAK": 12.0}, {"member": "S in place of Sc at the Σ3 (112)[1-10] symmetric tilt boundary of Al3Sc (L12), 1.22 per nm²", "note": "The clean boundary has 1.78 fΩ m² in r²SCAN. In r²SCAN and PBEsol and LAK this cell or the clean one lacks the second, refined self-consistent run, so their difference is less sure. In the transmission's longer slab r²SCAN leaves a force of 0.10 eV/Å on a relaxed atom.", "r²SCAN": 10.0, "PBEsol": 10.0, "LAK": 12.0}, {"member": "S in place of Sc at the Σ5 (210)[001] symmetric tilt boundary of Al3Sc (L12), 2.68 per nm²", "note": "The clean boundary has 1.54 fΩ m² in r²SCAN. In r²SCAN and PBEsol and LAK this cell or the clean one lacks the second, refined self-consistent run, so their difference is less sure.", "r²SCAN": 42.0, "PBEsol": 43.0, "LAK": 42.0}, {"member": "S in place of Sc at the Σ5 (310)[001] symmetric tilt boundary of Al3Sc (L12), 1.89 per nm²", "note": "The clean boundary has 1.79 fΩ m² in r²SCAN. In r²SCAN and PBEsol and LAK this cell or the clean one lacks the second, refined self-consistent run, so their difference is less sure.", "r²SCAN": 21.0, "PBEsol": 18.0, "LAK": 23.0}, {"member": "S in place of Si at the (011) twin boundary of NiSi (MnP type), 3.01 per nm²", "note": "The clean boundary has 1.84 fΩ m² in r²SCAN. In r²SCAN and PBEsol and LAK this cell or the clean one lacks the second, refined self-consistent run, so their difference is less sure.", "r²SCAN": 13.0, "PBEsol": 10.0, "LAK": 14.0}, {"member": "S in place of Si at the (011) twin boundary of TiSi2 (C54), 3.53 per nm²", "note": "The clean boundary has 0.827 fΩ m² in r²SCAN. In r²SCAN the guest hardly binds to this boundary, if at all, so it wouldn't gather there. Its site lies 1.9 Å from the plane. In r²SCAN and PBEsol and LAK this cell or the clean one lacks the second, refined self-consistent run, so their difference is less sure.", "r²SCAN": 67.0, "PBEsol": 68.0, "LAK": 71.0}, {"member": "S in place of Si at the (101) twin boundary of NiSi (MnP type), 1.98 per nm²", "note": "The clean boundary has 1.67 fΩ m² in r²SCAN. Few or none of the search's random starts led straight to this form, so a lower one may well exist. In r²SCAN and PBEsol and LAK this cell or the clean one lacks the second, refined self-consistent run, so their difference is less sure.", "r²SCAN": -9.0, "PBEsol": -10.0, "LAK": -9.0}, {"member": "S in place of Si at the (101) twin boundary of TiSi2 (C54), 2.49 per nm²", "note": "The clean boundary has 0.982 fΩ m² in r²SCAN. In r²SCAN the guest hardly binds to this boundary, if at all, so it wouldn't gather there. Its site lies 0.0 Å from the plane. In r²SCAN and PBEsol and LAK this cell or the clean one lacks the second, refined self-consistent run, so their difference is less sure.", "r²SCAN": 41.0, "PBEsol": 42.0, "LAK": 43.0}, {"member": "S in place of Si at the (110) twin boundary of NiSi (MnP type), 2.94 per nm²", "note": "The clean boundary has 1.17 fΩ m² in r²SCAN. In r²SCAN and PBEsol and LAK this cell or the clean one lacks the second, refined self-consistent run, so their difference is less sure.", "r²SCAN": 39.0, "PBEsol": 35.0, "LAK": 41.0}, {"member": "S in place of Si at the (111) twin boundary of NiSi (MnP type), 2.63 per nm²", "note": "The clean boundary has 1.55 fΩ m² in r²SCAN. In r²SCAN and PBEsol and LAK this cell or the clean one lacks the second, refined self-consistent run, so their difference is less sure.", "r²SCAN": 15.0, "PBEsol": 16.0, "LAK": 14.0}, {"member": "S in place of Si at the (112)[1-10] symmetric tilt boundary of MoSi2 (C11b), 2.44 per nm²", "note": "The clean boundary has 14.8 fΩ m² in r²SCAN. The methods differ by more than twofold on what the guest adds, so its size is unsettled. In r²SCAN and PBEsol and LAK this cell or the clean one lacks the second, refined self-consistent run, so their difference is less sure. That matters more in this crystal. In the transmission's longer slab r²SCAN leaves a force of 0.11 eV/Å on a relaxed atom. In r²SCAN, PBEsol and LAK: a crystal has few channels. ", "r²SCAN": -4.0, "PBEsol": -9.0, "LAK": 4.0}, {"member": "S in place of Si at the (113) twin boundary of TiSi2 (C54), 2.79 per nm²", "note": "The clean boundary has 1.67 fΩ m² in r²SCAN. From its start at the searched site the grains slid by 0.4 Å, and neighbours' distances changed by up to 0.2 Å. So the boundary has changed its form, and the added resistance includes that. In r²SCAN and PBEsol and LAK this cell or the clean one lacks the second, refined self-consistent run, so their difference is less sure.", "r²SCAN": 28.0, "PBEsol": 30.0, "LAK": 29.0}, {"member": "S in place of Si at the (131) twin boundary of TiSi2 (C54), 2.74 per nm²", "note": "The clean boundary has 1.94 fΩ m² in r²SCAN. In r²SCAN and PBEsol and LAK this cell or the clean one lacks the second, refined self-consistent run, so their difference is less sure.", "r²SCAN": 11.0, "PBEsol": 11.0, "LAK": 12.0}, {"member": "S in place of Si at the Σ11 (113)[1-10] symmetric tilt boundary of CoSi2 (fluorite), 2.13 per nm²", "note": "The clean boundary has 1.99 fΩ m² in r²SCAN. In r²SCAN and PBEsol and LAK this cell or the clean one lacks the second, refined self-consistent run, so their difference is less sure.", "r²SCAN": 41.0, "PBEsol": 36.0, "LAK": 44.0}, {"member": "S in place of Si at the Σ3 (112)[1-10] symmetric tilt boundary of CoSi2 (fluorite), 2.89 per nm²", "note": "The clean boundary has 1.71 fΩ m² in r²SCAN. From its start at the searched site the grains slid by 0.5 Å, and neighbours' distances changed by up to 0.3 Å. So the boundary has changed its form, and the added resistance includes that. In r²SCAN and PBEsol and LAK this cell or the clean one lacks the second, refined self-consistent run, so their difference is less sure.", "r²SCAN": -20.0, "PBEsol": -18.0, "LAK": -22.0}, {"member": "S in place of Si at the Σ5 (310)[001] symmetric tilt boundary of CoSi2 (fluorite), 1.12 per nm²", "note": "The clean boundary has 2.35 fΩ m² in r²SCAN. Few or none of the search's random starts led straight to this form, so a lower one may well exist. In r²SCAN and PBEsol and LAK this cell or the clean one lacks the second, refined self-consistent run, so their difference is less sure.", "r²SCAN": 11.0, "PBEsol": 10.0, "LAK": 11.0}, {"member": "S in place of Si at the Σ9 (221)[1-10] symmetric tilt boundary of CoSi2 (fluorite), 2.36 per nm²", "note": "The clean boundary has 1.98 fΩ m² in r²SCAN. In r²SCAN and PBEsol and LAK this cell or the clean one lacks the second, refined self-consistent run, so their difference is less sure.", "r²SCAN": -6.0, "PBEsol": -6.0, "LAK": -7.0}, {"member": "S in place of Ti at the (011) twin boundary of TiSi2 (C54), 3.53 per nm²", "note": "The clean boundary has 0.827 fΩ m² in r²SCAN. In r²SCAN and PBEsol and LAK this cell or the clean one lacks the second, refined self-consistent run, so their difference is less sure.", "r²SCAN": 139.0, "PBEsol": 145.0, "LAK": 147.0}, {"member": "S in place of Ti at the (101) twin boundary of TiSi2 (C54), 2.49 per nm²", "note": "The clean boundary has 0.982 fΩ m² in r²SCAN. From its start at the searched site the grains slid by 0.1 Å, and neighbours' distances changed by up to 0.9 Å. So the boundary has changed its form, and the added resistance includes that. In r²SCAN and PBEsol and LAK this cell or the clean one lacks the second, refined self-consistent run, so their difference is less sure.", "r²SCAN": 46.0, "PBEsol": 47.0, "LAK": 49.0}, {"member": "S in place of Ti at the (113) twin boundary of TiSi2 (C54), 2.79 per nm²", "note": "The clean boundary has 1.67 fΩ m² in r²SCAN. In r²SCAN and PBEsol and LAK this cell or the clean one lacks the second, refined self-consistent run, so their difference is less sure.", "r²SCAN": 70.0, "PBEsol": 67.0, "LAK": 70.0}, {"member": "S in place of Ti at the (131) twin boundary of TiSi2 (C54), 2.74 per nm²", "note": "The clean boundary has 1.94 fΩ m² in r²SCAN. Its lowest form touches its own image in this narrow cell, or nearly. From its start at the searched site the grains slid by 0.3 Å, and neighbours' distances changed by up to 0.7 Å. So the boundary has changed its form, and the added resistance includes that. In r²SCAN and PBEsol and LAK this cell or the clean one lacks the second, refined self-consistent run, so their difference is less sure.", "r²SCAN": 9.0, "PBEsol": 8.0, "LAK": 9.0}], "agreement": {"margin": 3.0, "all methods": {"on_each_member's_sign": {"agree": 118, "disagree": 1, "too_close_to_tell": 14}, "on_each_pair's_order": {"agree": 8038, "disagree": 64, "too_close_to_tell": 676}}, "PBEsol against r²SCAN": {"on_each_member's_sign": {"agree": 120, "disagree": 0, "too_close_to_tell": 13}, "on_each_pair's_order": {"agree": 8173, "disagree": 14, "too_close_to_tell": 591}, "mean_difference": -5.07, "mean_absolute_difference_as_percent_of_the_mean_size": 6.9, "mean_absolute_difference_in_changes_between_members_as_percent_of_their_mean_size": 8.1}, "LAK against r²SCAN": {"on_each_member's_sign": {"agree": 120, "disagree": 1, "too_close_to_tell": 12}, "on_each_pair's_order": {"agree": 8196, "disagree": 7, "too_close_to_tell": 575}, "mean_difference": 2.57, "mean_absolute_difference_as_percent_of_the_mean_size": 4.1, "mean_absolute_difference_in_changes_between_members_as_percent_of_their_mean_size": 4.6}, "PBEsol+SOC against r²SCAN": {"on_each_member's_sign": {"agree": 10, "disagree": 0, "too_close_to_tell": 4}, "on_each_pair's_order": {"agree": 83, "disagree": 1, "too_close_to_tell": 7}, "mean_difference": -9.21, "mean_absolute_difference_as_percent_of_the_mean_size": 25.5, "mean_absolute_difference_in_changes_between_members_as_percent_of_their_mean_size": 28.7}}}]}